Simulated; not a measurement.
{"material": "Co in Pt at 850 K", "family": "solutes at the grain boundaries of a chip's metals", "design": {"metal": "Pt", "solute": "Co", "kelvin": 850}, "subject": "A solute's segregation to high-angle grain boundaries of a metal", "method": "The DFT code: r²SCAN with PAW at 420 eV and Gaussian smearing of 0.2 eV, extrapolated to none, with spin where the host is Ni, and a starting spin on solutes that may keep one. One solute lies in a cube of 108 atoms, or at one of three high-angle boundaries in a periodic bicrystal of 88 to 100. The learned potential PET-OMat (or PET-MAD, for O and F in Ni) picks up to four sites at each, and DFT relaxes them. The boundaries' widths, the harmonic vibrations and the thermal expansion come from such a potential. White and Coghlan's isotherm combines the sites. Each energy is corrected, from DFT's stress, for the strain that the cell would release if the grain could swell or the boundary widen. The boundary's stiffness is the potential's.", "check_against_measurements": {"summary": "Fourteen pairs, eleven in Cu or Ni and one each in Al, Pt and Nb, were compared with tracer diffusion, Auger spectra, microanalysis and boundary energies (among them Divinski and co-workers' on Ag, Bi, Ge and Ni in Cu), whose methods can differ by 0.3 eV, and by 0.9 for Fe in Cu. The change between two solutes, which was tested only in Cu and Ni, was 0.28 eV off, against 0.46 for predicting no change (in Cu alone, 0.27 against 0.34), with 17 of 18 large changes in the right direction, and our values were on average 0.2 eV too strong, and up to 0.5, or 0.7 for Co in Nb, a metal that isn't offered because one of our boundaries in it is unsound. The measured values were about 0.6 of ours, so the error grows with the strength, and none stronger than −1.1 eV was checked outside Fe. In Fe, which isn't offered, ten pairs did worse than predicting no change (0.55 against 0.35). Six more pairs, whose measurements are probably only bounds, came out 0.2 to 0.7 eV stronger than those, and nothing checks a solute in Ag, the deepest site or the added volume. The clean boundaries' energies, which the reports print, failed a check against hot metals (0.92 J/m² in Cu, against 0.63).", "properties": {"free energy of segregation to the boundaries": {"bar": "missed, with an error in a change of 0.28 eV on the fourteen pairs that we picked after seeing the measurements and before calculating, which is just at the bar and beats the 0.46 of predicting no change, and of 0.47 eV, with 12 of 18 large changes in the right direction, under the rules as first written, where predicting no change gives 0.39", "least_change_taken_as_resolved": "0.55 eV"}}, "failed": {"a clean boundary's energy": "an error in a change of 0.60 in the logarithm, against a bar of 0.30 and 0.50 for predicting no change"}}, "limits": "Three ordered boundaries stand for a polycrystal's. The sites fill independently, so solutes neither attract nor repel one another, beyond their own images 7 to 10 Å away. Whether the solute would dissolve or precipitate isn't tested. A site is set aside if the boundary rebuilds around it and stays so without the solute. In the small cell one grain can slide about 1 Å towards a solute. Such sites are kept, and their number is rough. A solute with no preference comes out near −0.05 eV, since the sites that are counted can make several monolayers. A solute with spin starts from one state in each cell, and no lower one is sought. In test cells of non-magnetic metals, of which only Cu's had a grain boundary, other starts lowered none by more than 0.13 eV, except Co in Au (0.7 eV).", "values": [{"property": "volume that one dissolved atom adds", "value": -2.874, "unit": "Å³"}, {"property": "free energy of segregation to the boundaries", "value": 0.146, "unit": "eV"}, {"property": "segregation energy at the deepest site that was calculated", "value": -0.084, "unit": "eV"}], "free_energy_of_segregation_eV_by_kelvin": {"400": 0.07, "500": 0.088, "600": 0.106, "700": 0.123, "800": 0.138, "900": 0.153}, "report": "Pt is fcc here, with a = 3.940 Å and a bulk modulus of 272 GPa.\nIn the grain, Co (in place of one Pt, 12 neighbours at 2.74 Å and the next at 3.94, +2.4 µB) changes the volume by -2.87 Å³, or -19% of one Pt atom's. The learned potential PET-OMat relaxed that cell, and r²SCAN relaxed it further.\nThe energy to move one Co from the grain to each site, without vibrations, so that a negative one attracts it. The learned potential PET-OMat picked and first relaxed these sites, and r²SCAN in the DFT code relaxed them further wherever its forces asked for that. A site's number names a place in that clean boundary, and is the same for every solute in this metal. Its count can take in other sites that are nearly alike.\n  Σ5(210) tilt, clean 0.95 J/m² at 0 K:\n    -0.01 eV, counted as 5.8 sites/nm² (in place of one Pt, 0.0 Å from site 2, 10 neighbours at 2.38–2.98 Å and the next at 3.71, +2.4 µB)\n    +0.01 eV, counted as 5.8 sites/nm² (in place of one Pt, 0.0 Å from site 8, 12 neighbours at 2.65–2.83 Å and the next at 3.90, +2.4 µB)\n    +0.02 eV, counted as 5.8 sites/nm² (in place of one Pt, 0.1 Å from site 1, 10 neighbours at 2.37–2.92 Å and the next at 3.70, +2.4 µB)\n    +0.26 eV, counted as 5.8 sites/nm² (interstitial, 10 neighbours at 2.41–2.96 Å and the next at 3.41, +2.3 µB)\n  Σ9(221) tilt, clean 0.64 J/m² at 0 K:\n    -0.04 eV, counted as 4.3 sites/nm² (in place of one Pt, 0.0 Å from site 8, with like sites only 2.78 Å apart, 12 neighbours at 2.66–2.81 Å and the next at 3.89, +2.4 µB)\n    +0.04 eV, counted as 4.3 sites/nm² (in place of one Pt, 0.0 Å from site 5, with like sites only 2.76 Å apart, 12 neighbours at 2.72–2.84 Å and the next at 3.82, +2.4 µB)\n    +0.19 eV, counted as 4.3 sites/nm² (in place of one Pt, 0.0 Å from site 10, with like sites only 2.77 Å apart, 12 neighbours at 2.70–2.79 Å and the next at 3.90, +2.3 µB)\n    +0.87 eV, counted as 8.6 sites/nm² (interstitial, with like sites only 2.77 Å apart, 8 neighbours at 2.35–2.59 Å and the next at 3.45, +2.2 µB)\n  Σ5(100) twist, clean 0.62 J/m² at 0 K:\n    -0.08 eV, counted as 2.6 sites/nm² (in place of one Pt, 0.0 Å from site 4, 12 neighbours at 2.72–2.73 Å and the next at 3.96, +2.4 µB)\n    -0.00 eV, counted as 20.6 sites/nm² (in place of one Pt, 0.1 Å from site 3, with like sites only 2.73 Å apart, 12 neighbours at 2.68–2.94 Å and the next at 3.88, +2.4 µB)\n    +0.31 eV, counted as 20.6 sites/nm² (in place of one Pt, 0.1 Å from site 1, with like sites only 2.56 Å apart, 10 neighbours at 2.47–2.82 Å and the next at 3.57, +2.4 µB)\nTo the three boundaries together, at 850 K and a quarter of a monolayer, the free energy of segregation is +0.15 eV. It would be -0.02 without the vibrations and thermal expansion, which are the learned potential's, on the structures that it relaxed.", "cells": [{"cell": "clean grain", "k_mesh": [6, 6, 6], "energy_eV": -1353972.806777636, "stress_GPa": [[-0.2623, 0.0, -0.0], [0.0, -0.2623, 0.0], [-0.0, 0.0, -0.2623]], "total_site_moment_bohr_magnetons": 0.0, "start_made_by": "the ideal lattice", "start_angstrom": {"symbols": ["Pt", "Pt", "Pt", "Pt", "Pt", "Pt", "Pt", "Pt", "Pt", "Pt", "Pt", "Pt", "Pt", "Pt", "Pt", "Pt", "Pt", "Pt", "Pt", "Pt", "Pt", "Pt", "Pt", "Pt", "Pt", "Pt", "Pt", "Pt", "Pt", "Pt", "Pt", "Pt", "Pt", "Pt", "Pt", "Pt", "Pt", "Pt", "Pt", "Pt", "Pt", "Pt", "Pt", "Pt", "Pt", "Pt", "Pt", "Pt", "Pt", "Pt", "Pt", "Pt", "Pt", "Pt", "Pt", "Pt", "Pt", "Pt", "Pt", "Pt", "Pt", "Pt", "Pt", "Pt", "Pt", "Pt", "Pt", "Pt", "Pt", "Pt", "Pt", "Pt", "Pt", "Pt", "Pt", "Pt", "Pt", "Pt", "Pt", "Pt", "Pt", "Pt", "Pt", "Pt", "Pt", "Pt", "Pt", "Pt", "Pt", "Pt", "Pt", "Pt", "Pt", "Pt", "Pt", "Pt", "Pt", "Pt", "Pt", "Pt", "Pt", "Pt", "Pt", "Pt", "Pt", "Pt", "Pt", "Pt"], "cell": [[11.8194, 0.0, 0.0], [0.0, 11.8194, 0.0], [0.0, 0.0, 11.8194]], "positions": [[0.0, 0.0, 0.0], [0.0, 1.9699, 1.9699], [1.9699, 0.0, 1.9699], [1.9699, 1.9699, 0.0], [0.0, 0.0, 3.9398], [0.0, 1.9699, 5.9097], [1.9699, 0.0, 5.9097], [1.9699, 1.9699, 3.9398], [0.0, 0.0, 7.8796], [0.0, 1.9699, 9.8495], [1.9699, 0.0, 9.8495], [1.9699, 1.9699, 7.8796], [0.0, 3.9398, 0.0], [0.0, 5.9097, 1.9699], [1.9699, 3.9398, 1.9699], [1.9699, 5.9097, 0.0], [0.0, 3.9398, 3.9398], [0.0, 5.9097, 5.9097], [1.9699, 3.9398, 5.9097], [1.9699, 5.9097, 3.9398], [0.0, 3.9398, 7.8796], [0.0, 5.9097, 9.8495], [1.9699, 3.9398, 9.8495], [1.9699, 5.9097, 7.8796], [0.0, 7.8796, 0.0], [0.0, 9.8495, 1.9699], [1.9699, 7.8796, 1.9699], [1.9699, 9.8495, 0.0], [0.0, 7.8796, 3.9398], [0.0, 9.8495, 5.9097], [1.9699, 7.8796, 5.9097], [1.9699, 9.8495, 3.9398], [0.0, 7.8796, 7.8796], [0.0, 9.8495, 9.8495], [1.9699, 7.8796, 9.8495], [1.9699, 9.8495, 7.8796], [3.9398, 0.0, 0.0], [3.9398, 1.9699, 1.9699], [5.9097, 0.0, 1.9699], [5.9097, 1.9699, 0.0], [3.9398, 0.0, 3.9398], [3.9398, 1.9699, 5.9097], [5.9097, 0.0, 5.9097], [5.9097, 1.9699, 3.9398], [3.9398, 0.0, 7.8796], [3.9398, 1.9699, 9.8495], [5.9097, 0.0, 9.8495], [5.9097, 1.9699, 7.8796], [3.9398, 3.9398, 0.0], [3.9398, 5.9097, 1.9699], [5.9097, 3.9398, 1.9699], [5.9097, 5.9097, 0.0], [3.9398, 3.9398, 3.9398], [3.9398, 5.9097, 5.9097], [5.9097, 3.9398, 5.9097], [5.9097, 5.9097, 3.9398], [3.9398, 3.9398, 7.8796], [3.9398, 5.9097, 9.8495], [5.9097, 3.9398, 9.8495], [5.9097, 5.9097, 7.8796], [3.9398, 7.8796, 0.0], [3.9398, 9.8495, 1.9699], [5.9097, 7.8796, 1.9699], [5.9097, 9.8495, 0.0], [3.9398, 7.8796, 3.9398], [3.9398, 9.8495, 5.9097], [5.9097, 7.8796, 5.9097], [5.9097, 9.8495, 3.9398], [3.9398, 7.8796, 7.8796], [3.9398, 9.8495, 9.8495], [5.9097, 7.8796, 9.8495], [5.9097, 9.8495, 7.8796], [7.8796, 0.0, 0.0], [7.8796, 1.9699, 1.9699], [9.8495, 0.0, 1.9699], [9.8495, 1.9699, 0.0], [7.8796, 0.0, 3.9398], [7.8796, 1.9699, 5.9097], [9.8495, 0.0, 5.9097], [9.8495, 1.9699, 3.9398], [7.8796, 0.0, 7.8796], [7.8796, 1.9699, 9.8495], [9.8495, 0.0, 9.8495], [9.8495, 1.9699, 7.8796], [7.8796, 3.9398, 0.0], [7.8796, 5.9097, 1.9699], [9.8495, 3.9398, 1.9699], [9.8495, 5.9097, 0.0], [7.8796, 3.9398, 3.9398], [7.8796, 5.9097, 5.9097], [9.8495, 3.9398, 5.9097], [9.8495, 5.9097, 3.9398], [7.8796, 3.9398, 7.8796], [7.8796, 5.9097, 9.8495], [9.8495, 3.9398, 9.8495], [9.8495, 5.9097, 7.8796], [7.8796, 7.8796, 0.0], [7.8796, 9.8495, 1.9699], [9.8495, 7.8796, 1.9699], [9.8495, 9.8495, 0.0], [7.8796, 7.8796, 3.9398], [7.8796, 9.8495, 5.9097], [9.8495, 7.8796, 5.9097], [9.8495, 9.8495, 3.9398], [7.8796, 7.8796, 7.8796], [7.8796, 9.8495, 9.8495], [9.8495, 7.8796, 9.8495], [9.8495, 9.8495, 7.8796]]}, "relaxed_by_dft_angstrom": {"symbols": ["Pt", "Pt", "Pt", "Pt", "Pt", "Pt", "Pt", "Pt", "Pt", "Pt", "Pt", "Pt", "Pt", "Pt", "Pt", "Pt", "Pt", "Pt", "Pt", "Pt", "Pt", "Pt", "Pt", "Pt", "Pt", "Pt", "Pt", "Pt", "Pt", "Pt", "Pt", "Pt", "Pt", "Pt", "Pt", "Pt", "Pt", "Pt", "Pt", "Pt", "Pt", "Pt", "Pt", "Pt", "Pt", "Pt", "Pt", "Pt", "Pt", "Pt", "Pt", "Pt", "Pt", "Pt", "Pt", "Pt", "Pt", "Pt", "Pt", "Pt", "Pt", "Pt", "Pt", "Pt", "Pt", "Pt", "Pt", "Pt", "Pt", "Pt", "Pt", "Pt", "Pt", "Pt", "Pt", "Pt", "Pt", "Pt", "Pt", "Pt", "Pt", "Pt", "Pt", "Pt", "Pt", "Pt", "Pt", "Pt", "Pt", "Pt", "Pt", "Pt", "Pt", "Pt", "Pt", "Pt", "Pt", "Pt", "Pt", "Pt", "Pt", "Pt", "Pt", "Pt", "Pt", "Pt", "Pt", "Pt"], "cell": [[11.8194, 0.0, 0.0], [0.0, 11.8194, 0.0], [0.0, 0.0, 11.8194]], "positions": [[-0.0, -0.0, -0.0], [-0.0, 1.9699, 1.9699], [1.9699, -0.0, 1.9699], [1.9699, 1.9699, -0.0], [-0.0, -0.0, 3.9398], [-0.0, 1.9699, 5.9097], [1.9699, -0.0, 5.9097], [1.9699, 1.9699, 3.9398], [-0.0, -0.0, 7.8796], [-0.0, 1.9699, 9.8495], [1.9699, -0.0, 9.8495], [1.9699, 1.9699, 7.8796], [-0.0, 3.9398, -0.0], [-0.0, 5.9097, 1.9699], [1.9699, 3.9398, 1.9699], [1.9699, 5.9097, -0.0], [-0.0, 3.9398, 3.9398], [-0.0, 5.9097, 5.9097], [1.9699, 3.9398, 5.9097], [1.9699, 5.9097, 3.9398], [-0.0, 3.9398, 7.8796], [-0.0, 5.9097, 9.8495], [1.9699, 3.9398, 9.8495], [1.9699, 5.9097, 7.8796], [-0.0, 7.8796, -0.0], [-0.0, 9.8495, 1.9699], [1.9699, 7.8796, 1.9699], [1.9699, 9.8495, -0.0], [-0.0, 7.8796, 3.9398], [-0.0, 9.8495, 5.9097], [1.9699, 7.8796, 5.9097], [1.9699, 9.8495, 3.9398], [-0.0, 7.8796, 7.8796], [-0.0, 9.8495, 9.8495], [1.9699, 7.8796, 9.8495], [1.9699, 9.8495, 7.8796], [3.9398, -0.0, -0.0], [3.9398, 1.9699, 1.9699], [5.9097, -0.0, 1.9699], [5.9097, 1.9699, -0.0], [3.9398, -0.0, 3.9398], [3.9398, 1.9699, 5.9097], [5.9097, -0.0, 5.9097], [5.9097, 1.9699, 3.9398], [3.9398, -0.0, 7.8796], [3.9398, 1.9699, 9.8495], [5.9097, -0.0, 9.8495], [5.9097, 1.9699, 7.8796], [3.9398, 3.9398, -0.0], [3.9398, 5.9097, 1.9699], [5.9097, 3.9398, 1.9699], [5.9097, 5.9097, -0.0], [3.9398, 3.9398, 3.9398], [3.9398, 5.9097, 5.9097], [5.9097, 3.9398, 5.9097], [5.9097, 5.9097, 3.9398], [3.9398, 3.9398, 7.8796], [3.9398, 5.9097, 9.8495], [5.9097, 3.9398, 9.8495], [5.9097, 5.9097, 7.8796], [3.9398, 7.8796, -0.0], [3.9398, 9.8495, 1.9699], [5.9097, 7.8796, 1.9699], [5.9097, 9.8495, -0.0], [3.9398, 7.8796, 3.9398], [3.9398, 9.8495, 5.9097], [5.9097, 7.8796, 5.9097], [5.9097, 9.8495, 3.9398], [3.9398, 7.8796, 7.8796], [3.9398, 9.8495, 9.8495], [5.9097, 7.8796, 9.8495], [5.9097, 9.8495, 7.8796], [7.8796, -0.0, -0.0], [7.8796, 1.9699, 1.9699], [9.8495, -0.0, 1.9699], [9.8495, 1.9699, -0.0], [7.8796, -0.0, 3.9398], [7.8796, 1.9699, 5.9097], [9.8495, -0.0, 5.9097], [9.8495, 1.9699, 3.9398], [7.8796, -0.0, 7.8796], [7.8796, 1.9699, 9.8495], [9.8495, -0.0, 9.8495], [9.8495, 1.9699, 7.8796], [7.8796, 3.9398, -0.0], [7.8796, 5.9097, 1.9699], [9.8495, 3.9398, 1.9699], [9.8495, 5.9097, -0.0], [7.8796, 3.9398, 3.9398], [7.8796, 5.9097, 5.9097], [9.8495, 3.9398, 5.9097], [9.8495, 5.9097, 3.9398], [7.8796, 3.9398, 7.8796], [7.8796, 5.9097, 9.8495], [9.8495, 3.9398, 9.8495], [9.8495, 5.9097, 7.8796], [7.8796, 7.8796, -0.0], [7.8796, 9.8495, 1.9699], [9.8495, 7.8796, 1.9699], [9.8495, 9.8495, -0.0], [7.8796, 7.8796, 3.9398], [7.8796, 9.8495, 5.9097], [9.8495, 7.8796, 5.9097], [9.8495, 9.8495, 3.9398], [7.8796, 7.8796, 7.8796], [7.8796, 9.8495, 9.8495], [9.8495, 7.8796, 9.8495], [9.8495, 9.8495, 7.8796]]}}, {"cell": "grain with one Co", "site": "in place of one Pt, 12 neighbours at 2.74 Å and the next at 3.94, +2.4 µB", "energy_from_the_grain_eV": 0.0, "dft_version": "0.2.0", "k_mesh": [6, 6, 6], "energy_eV": -1346568.18193334, "stress_GPa": [[0.2105, 0.0, -0.0], [0.0, 0.2105, -0.0], [-0.0, -0.0, 0.2105]], "total_site_moment_bohr_magnetons": 9.38, "start_made_by": "relaxation in the learned potential PET-OMat", "start_angstrom": {"symbols": ["Co", "Pt", "Pt", "Pt", "Pt", "Pt", "Pt", "Pt", "Pt", "Pt", "Pt", "Pt", "Pt", "Pt", "Pt", "Pt", "Pt", "Pt", "Pt", "Pt", "Pt", "Pt", "Pt", "Pt", "Pt", "Pt", "Pt", "Pt", "Pt", "Pt", "Pt", "Pt", "Pt", "Pt", "Pt", "Pt", "Pt", "Pt", "Pt", "Pt", "Pt", "Pt", "Pt", "Pt", "Pt", "Pt", "Pt", "Pt", "Pt", "Pt", "Pt", "Pt", "Pt", "Pt", "Pt", "Pt", "Pt", "Pt", "Pt", "Pt", "Pt", "Pt", "Pt", "Pt", "Pt", "Pt", "Pt", "Pt", "Pt", "Pt", "Pt", "Pt", "Pt", "Pt", "Pt", "Pt", "Pt", "Pt", "Pt", "Pt", "Pt", "Pt", "Pt", "Pt", "Pt", "Pt", "Pt", "Pt", "Pt", "Pt", "Pt", "Pt", "Pt", "Pt", "Pt", "Pt", "Pt", "Pt", "Pt", "Pt", "Pt", "Pt", "Pt", "Pt", "Pt", "Pt", "Pt", "Pt"], "cell": [[11.8194, 0.0, 0.0], [0.0, 11.8194, 0.0], [0.0, 0.0, 11.8194]], "positions": [[0.001142, 0.002503, 0.005775], [0.001142, 1.939016, 1.942288], [1.937654, 0.002503, 1.942288], [1.937654, 1.939016, 0.005775], [0.001142, 0.002503, 3.946749], [0.001142, 1.97404, 5.915475], [1.972678, 0.002503, 5.915475], [1.962929, 1.964291, 3.93353], [0.001142, 0.002503, 7.884201], [0.001142, 1.939016, 9.888662], [1.937654, 0.002503, 9.888662], [1.962929, 1.964291, 7.89742], [0.001142, 3.943477, 0.005775], [0.001142, 5.912203, 1.977312], [1.962929, 3.930258, 1.967563], [1.972678, 5.912203, 0.005775], [0.001142, 3.940906, 3.944178], [0.001142, 5.912203, 5.915475], [1.970732, 3.938878, 5.915475], [1.970732, 5.912203, 3.942149], [0.001142, 3.940906, 7.886772], [0.001142, 5.912203, 9.853638], [1.962929, 3.930258, 9.863387], [1.970732, 5.912203, 7.888801], [0.001142, 7.880929, 0.005775], [0.001142, 9.885391, 1.942288], [1.962929, 7.894148, 1.967563], [1.937654, 9.885391, 0.005775], [0.001142, 7.8835, 3.944178], [0.001142, 9.850366, 5.915475], [1.970732, 7.885529, 5.915475], [1.962929, 9.860115, 3.93353], [0.001142, 7.8835, 7.886772], [0.001142, 9.885391, 9.888662], [1.962929, 7.894148, 9.863387], [1.962929, 9.860115, 7.89742], [3.942115, 0.002503, 0.005775], [3.928897, 1.964291, 1.967563], [5.910842, 0.002503, 1.977312], [5.910842, 1.97404, 0.005775], [3.939545, 0.002503, 3.944178], [3.937516, 1.972094, 5.915475], [5.910842, 0.002503, 5.915475], [5.910842, 1.972094, 3.942149], [3.939545, 0.002503, 7.886772], [3.928897, 1.964291, 9.863387], [5.910842, 0.002503, 9.853638], [5.910842, 1.972094, 7.888801], [3.939545, 3.940906, 0.005775], [3.937516, 5.912203, 1.975365], [5.910842, 3.938878, 1.975365], [5.910842, 5.912203, 0.005775], [3.936268, 3.937629, 3.940901], [3.939466, 5.912203, 5.915475], [5.910842, 3.940828, 5.915475], [5.910842, 5.912203, 3.9441], [3.936268, 3.937629, 7.890049], [3.937516, 5.912203, 9.855585], [5.910842, 3.938878, 9.855585], [5.910842, 5.912203, 7.886851], [3.939545, 7.8835, 0.005775], [3.928897, 9.860115, 1.967563], [5.910842, 7.885529, 1.975365], [5.910842, 9.850366, 0.005775], [3.936268, 7.886777, 3.940901], [3.937516, 9.852313, 5.915475], [5.910842, 7.883579, 5.915475], [5.910842, 9.852313, 3.942149], [3.936268, 7.886777, 7.890049], [3.928897, 9.860115, 9.863387], [5.910842, 7.885529, 9.855585], [5.910842, 9.852313, 7.888801], [7.879568, 0.002503, 0.005775], [7.892787, 1.964291, 1.967563], [9.884029, 0.002503, 1.942288], [9.884029, 1.939016, 0.005775], [7.882138, 0.002503, 3.944178], [7.884167, 1.972094, 5.915475], [9.849005, 0.002503, 5.915475], [9.858754, 1.964291, 3.93353], [7.882138, 0.002503, 7.886772], [7.892787, 1.964291, 9.863387], [9.884029, 0.002503, 9.888662], [9.858754, 1.964291, 7.89742], [7.882138, 3.940906, 0.005775], [7.884167, 5.912203, 1.975365], [9.858754, 3.930258, 1.967563], [9.849005, 5.912203, 0.005775], [7.885415, 3.937629, 3.940901], [7.882217, 5.912203, 5.915475], [9.850951, 3.938878, 5.915475], [9.850951, 5.912203, 3.942149], [7.885415, 3.937629, 7.890049], [7.884167, 5.912203, 9.855585], [9.858754, 3.930258, 9.863387], [9.850951, 5.912203, 7.888801], [7.882138, 7.8835, 0.005775], [7.892787, 9.860115, 1.967563], [9.858754, 7.894148, 1.967563], [9.884029, 9.885391, 0.005775], [7.885415, 7.886777, 3.940901], [7.884167, 9.852313, 5.915475], [9.850951, 7.885529, 5.915475], [9.858754, 9.860115, 3.93353], [7.885415, 7.886777, 7.890049], [7.892787, 9.860115, 9.863387], [9.858754, 7.894148, 9.863387], [9.858754, 9.860115, 7.89742]]}, "relaxed_by_dft_angstrom": {"symbols": ["Co", "Pt", "Pt", "Pt", "Pt", "Pt", "Pt", "Pt", "Pt", "Pt", "Pt", "Pt", "Pt", "Pt", "Pt", "Pt", "Pt", "Pt", "Pt", "Pt", "Pt", "Pt", "Pt", "Pt", "Pt", "Pt", "Pt", "Pt", "Pt", "Pt", "Pt", "Pt", "Pt", "Pt", "Pt", "Pt", "Pt", "Pt", "Pt", "Pt", "Pt", "Pt", "Pt", "Pt", "Pt", "Pt", "Pt", "Pt", "Pt", "Pt", "Pt", "Pt", "Pt", "Pt", "Pt", "Pt", "Pt", "Pt", "Pt", "Pt", "Pt", "Pt", "Pt", "Pt", "Pt", "Pt", "Pt", "Pt", "Pt", "Pt", "Pt", "Pt", "Pt", "Pt", "Pt", "Pt", "Pt", "Pt", "Pt", "Pt", "Pt", "Pt", "Pt", "Pt", "Pt", "Pt", "Pt", "Pt", "Pt", "Pt", "Pt", "Pt", "Pt", "Pt", "Pt", "Pt", "Pt", "Pt", "Pt", "Pt", "Pt", "Pt", "Pt", "Pt", "Pt", "Pt", "Pt", "Pt"], "cell": [[11.8194, 0.0, 0.0], [0.0, 11.8194, 0.0], [0.0, 0.0, 11.8194]], "positions": [[0.001142, 0.002503, 0.005775], [0.001142, 1.941716, 1.944988], [1.940354, 0.002503, 1.944988], [1.940354, 1.941716, 0.005775], [0.001142, 0.002503, 3.949789], [0.001142, 1.976189, 5.915475], [1.974827, 0.002503, 5.915475], [1.961151, 1.962513, 3.932728], [0.001142, 0.002503, 7.881161], [0.001142, 1.941716, 9.885962], [1.940354, 0.002503, 9.885962], [1.961151, 1.962513, 7.898222], [0.001142, 3.946517, 0.005775], [0.001142, 5.912203, 1.979461], [1.961151, 3.929456, 1.965785], [1.974827, 5.912203, 0.005775], [0.001142, 3.94725, 3.950522], [0.001142, 5.912203, 5.915475], [1.97333, 3.938312, 5.915475], [1.97333, 5.912203, 3.941584], [0.001142, 3.94725, 7.880428], [0.001142, 5.912203, 9.851489], [1.961151, 3.929456, 9.865165], [1.97333, 5.912203, 7.889366], [0.001142, 7.877889, 0.005775], [0.001142, 9.88269, 1.944988], [1.961151, 7.89495, 1.965785], [1.940354, 9.88269, 0.005775], [0.001142, 7.877156, 3.950522], [0.001142, 9.848217, 5.915475], [1.97333, 7.886094, 5.915475], [1.961151, 9.861894, 3.932728], [0.001142, 7.877156, 7.880428], [0.001142, 9.88269, 9.885962], [1.961151, 7.89495, 9.865165], [1.961151, 9.861894, 7.898222], [3.945156, 0.002503, 0.005775], [3.928094, 1.962513, 1.965785], [5.910842, 0.002503, 1.979461], [5.910842, 1.976189, 0.005775], [3.945888, 0.002503, 3.950522], [3.936951, 1.974692, 5.915475], [5.910842, 0.002503, 5.915475], [5.910842, 1.974692, 3.941584], [3.945888, 0.002503, 7.880428], [3.928094, 1.962513, 9.865165], [5.910842, 0.002503, 9.851489], [5.910842, 1.974692, 7.889366], [3.945888, 3.94725, 0.005775], [3.936951, 5.912203, 1.977964], [5.910842, 3.938312, 1.977964], [5.910842, 5.912203, 0.005775], [3.933961, 3.935322, 3.938594], [3.940187, 5.912203, 5.915475], [5.910842, 3.941548, 5.915475], [5.910842, 5.912203, 3.94482], [3.933961, 3.935322, 7.892356], [3.936951, 5.912203, 9.852986], [5.910842, 3.938312, 9.852986], [5.910842, 5.912203, 7.88613], [3.945888, 7.877156, 0.005775], [3.928094, 9.861894, 1.965785], [5.910842, 7.886094, 1.977964], [5.910842, 9.848217, 0.005775], [3.933961, 7.889084, 3.938594], [3.936951, 9.849714, 5.915475], [5.910842, 7.882858, 5.915475], [5.910842, 9.849714, 3.941584], [3.933961, 7.889084, 7.892356], [3.928094, 9.861894, 9.865165], [5.910842, 7.886094, 9.852986], [5.910842, 9.849714, 7.889366], [7.876528, 0.002503, 0.005775], [7.893589, 1.962513, 1.965785], [9.881329, 0.002503, 1.944988], [9.881329, 1.941716, 0.005775], [7.875795, 0.002503, 3.950522], [7.884733, 1.974692, 5.915475], [9.846856, 0.002503, 5.915475], [9.860532, 1.962513, 3.932728], [7.875795, 0.002503, 7.880428], [7.893589, 1.962513, 9.865165], [9.881329, 0.002503, 9.885962], [9.860532, 1.962513, 7.898222], [7.875795, 3.94725, 0.005775], [7.884733, 5.912203, 1.977964], [9.860532, 3.929456, 1.965785], [9.846856, 5.912203, 0.005775], [7.887723, 3.935322, 3.938594], [7.881497, 5.912203, 5.915475], [9.848353, 3.938312, 5.915475], [9.848353, 5.912203, 3.941584], [7.887723, 3.935322, 7.892356], [7.884733, 5.912203, 9.852986], [9.860532, 3.929456, 9.865165], [9.848353, 5.912203, 7.889366], [7.875795, 7.877156, 0.005775], [7.893589, 9.861894, 1.965785], [9.860532, 7.89495, 1.965785], [9.881329, 9.88269, 0.005775], [7.887723, 7.889084, 3.938594], [7.884733, 9.849714, 5.915475], [9.848353, 7.886094, 5.915475], [9.860532, 9.861894, 3.932728], [7.887723, 7.889084, 7.892356], [7.893589, 9.861894, 9.865165], [9.860532, 7.89495, 9.865165], [9.860532, 9.861894, 7.898222]]}}, {"cell": "clean Σ5(210) tilt boundary", "k_mesh": [4, 4, 2], "energy_eV": -1103228.8338448205, "stress_GPa": [[5.284, 0.005, -0.0001], [0.005, 3.7323, -0.0756], [-0.0001, -0.0756, -1.5503]], "total_site_moment_bohr_magnetons": 0.0, "start_made_by": "relaxation in the learned potential PET-OMat", "start_angstrom": {"symbols": ["Pt", "Pt", "Pt", "Pt", "Pt", "Pt", "Pt", "Pt", "Pt", "Pt", "Pt", "Pt", "Pt", "Pt", "Pt", "Pt", "Pt", "Pt", "Pt", "Pt", "Pt", "Pt", "Pt", "Pt", "Pt", "Pt", "Pt", "Pt", "Pt", "Pt", "Pt", "Pt", "Pt", "Pt", "Pt", "Pt", "Pt", "Pt", "Pt", "Pt", "Pt", "Pt", "Pt", "Pt", "Pt", "Pt", "Pt", "Pt", "Pt", "Pt", "Pt", "Pt", "Pt", "Pt", "Pt", "Pt", "Pt", "Pt", "Pt", "Pt", "Pt", "Pt", "Pt", "Pt", "Pt", "Pt", "Pt", "Pt", "Pt", "Pt", "Pt", "Pt", "Pt", "Pt", "Pt", "Pt", "Pt", "Pt", "Pt", "Pt", "Pt", "Pt", "Pt", "Pt", "Pt", "Pt", "Pt", "Pt"], "cell": [[7.8796, 0.0, 0.0], [0.0, 8.809661, 0.0], [1.9699, 1.321449, 20.163874]], "positions": [[4.420425, 8.940608, 15.567156], [6.389138, 1.971275, 16.802819], [4.419363, 3.713237, 17.410833], [4.419332, 9.838997, 18.395701], [6.389177, 2.865525, 19.31274], [0.479443, 7.724606, 0.01131], [2.449308, 0.690646, 0.873755], [4.419154, 2.526835, 1.790793], [4.419123, 8.652595, 2.775661], [2.449347, 1.584896, 3.383676], [2.44816, 7.830054, 4.619339], [2.450258, 1.742711, 14.331318], [4.420389, 3.486267, 13.748027], [2.449947, 5.22453, 12.743186], [2.449637, 2.652631, 11.829232], [4.419395, 4.417099, 10.988842], [8.359043, 1.778086, 10.093247], [2.449191, 3.543902, 9.197652], [4.418948, 5.308371, 8.357262], [4.418639, 2.736472, 7.443308], [2.448196, 4.474734, 6.438467], [2.448428, 1.81346, 5.855177], [6.390325, 4.535777, 15.567156], [8.359038, 6.376106, 16.802819], [6.389263, 8.118067, 17.410833], [6.389232, 5.434167, 18.395701], [8.359077, 7.270356, 19.31274], [2.449343, 3.319776, 0.01131], [4.419208, 5.095476, 0.873755], [6.389054, 6.931665, 1.790793], [6.389023, 4.247765, 2.775661], [4.419247, 5.989726, 3.383676], [4.41806, 3.425224, 4.619339], [4.420158, 6.147541, 14.331318], [6.390289, 7.891098, 13.748027], [4.419847, 9.62936, 12.743186], [4.419537, 7.057461, 11.829232], [6.389295, 8.82193, 10.988842], [2.449343, 6.182916, 10.093247], [4.419091, 7.948732, 9.197652], [6.388848, 0.90354, 8.357262], [6.388539, 7.141302, 7.443308], [4.418096, 8.879565, 6.438467], [4.418328, 6.21829, 5.855177], [8.360225, 8.940608, 15.567156], [2.449338, 1.971275, 16.802819], [8.359163, 3.713237, 17.410833], [8.359132, 9.838997, 18.395701], [2.449377, 2.865525, 19.31274], [4.419243, 7.724606, 0.01131], [6.389108, 0.690646, 0.873755], [0.479354, 2.526835, 1.790793], [0.479323, 8.652595, 2.775661], [6.389147, 1.584896, 3.383676], [6.38796, 7.830054, 4.619339], [6.390058, 1.742711, 14.331318], [8.360189, 3.486267, 13.748027], [6.389747, 5.22453, 12.743186], [6.389437, 2.652631, 11.829232], [8.359195, 4.417099, 10.988842], [4.419243, 1.778086, 10.093247], [6.388991, 3.543902, 9.197652], [8.358748, 5.308371, 8.357262], [8.358439, 2.736472, 7.443308], [6.387996, 4.474734, 6.438467], [6.388228, 1.81346, 5.855177], [2.450525, 4.535777, 15.567156], [4.419238, 6.376106, 16.802819], [2.449463, 8.118067, 17.410833], [2.449432, 5.434167, 18.395701], [4.419277, 7.270356, 19.31274], [6.389143, 3.319776, 0.01131], [0.479408, 5.095476, 0.873755], [2.449254, 6.931665, 1.790793], [2.449223, 4.247765, 2.775661], [0.479447, 5.989726, 3.383676], [0.47826, 3.425224, 4.619339], [8.359958, 6.147541, 14.331318], [2.450489, 7.891098, 13.748027], [8.359647, 9.62936, 12.743186], [8.359337, 7.057461, 11.829232], [2.449495, 8.82193, 10.988842], [6.389143, 6.182916, 10.093247], [8.358891, 7.948732, 9.197652], [2.449048, 0.90354, 8.357262], [2.448739, 7.141302, 7.443308], [8.357896, 8.879565, 6.438467], [8.358128, 6.21829, 5.855177]]}, "relaxed_by_dft_angstrom": {"symbols": ["Pt", "Pt", "Pt", "Pt", "Pt", "Pt", "Pt", "Pt", "Pt", "Pt", "Pt", "Pt", "Pt", "Pt", "Pt", "Pt", "Pt", "Pt", "Pt", "Pt", "Pt", "Pt", "Pt", "Pt", "Pt", "Pt", "Pt", "Pt", "Pt", "Pt", "Pt", "Pt", "Pt", "Pt", "Pt", "Pt", "Pt", "Pt", "Pt", "Pt", "Pt", "Pt", "Pt", "Pt", "Pt", "Pt", "Pt", "Pt", "Pt", "Pt", "Pt", "Pt", "Pt", "Pt", "Pt", "Pt", "Pt", "Pt", "Pt", "Pt", "Pt", "Pt", "Pt", "Pt", "Pt", "Pt", "Pt", "Pt", "Pt", "Pt", "Pt", "Pt", "Pt", "Pt", "Pt", "Pt", "Pt", "Pt", "Pt", "Pt", "Pt", "Pt", "Pt", "Pt", "Pt", "Pt", "Pt", "Pt"], "cell": [[7.8796, 0.0, 0.0], [0.0, 8.809661, 0.0], [1.9699, 1.321449, 20.163874]], "positions": [[4.418885, 8.900562, 15.565268], [6.38922, 1.964491, 16.80086], [4.419169, 3.714616, 17.413106], [4.419176, 9.846449, 18.402788], [6.389084, 2.867283, 19.309547], [0.479443, 7.724607, 0.01131], [2.449401, 0.688888, 0.876948], [4.41931, 2.519383, 1.783707], [4.419316, 8.651215, 2.773388], [2.449265, 1.59168, 3.385634], [2.449701, 7.8701, 4.621226], [2.449333, 1.714236, 14.336395], [4.419274, 3.464528, 13.737968], [2.449259, 5.21137, 12.732208], [2.449268, 2.638514, 11.83629], [4.41917, 4.408812, 10.97956], [8.359043, 1.778085, 10.093247], [2.449416, 3.552189, 9.206934], [4.419317, 5.322488, 8.350204], [4.419327, 2.749631, 7.454286], [2.449311, 4.496473, 6.448527], [2.449353, 1.841935, 5.8501], [6.388785, 4.495732, 15.565268], [8.35912, 6.369321, 16.80086], [6.389069, 8.119447, 17.413106], [6.389076, 5.441619, 18.402788], [8.358984, 7.272113, 19.309547], [2.449343, 3.319776, 0.01131], [4.419301, 5.093718, 0.876948], [6.38921, 6.924213, 1.783707], [6.389216, 4.246385, 2.773388], [4.419165, 5.99651, 3.385634], [4.419601, 3.465269, 4.621226], [4.419233, 6.119067, 14.336395], [6.389174, 7.869359, 13.737968], [4.419159, 9.616201, 12.732208], [4.419168, 7.043344, 11.83629], [6.38907, 8.813643, 10.97956], [2.449343, 6.182916, 10.093247], [4.419316, 7.95702, 9.206934], [6.389217, 0.917657, 8.350204], [6.389227, 7.154462, 7.454286], [4.419211, 8.901304, 6.448527], [4.419253, 6.246765, 5.8501], [8.358685, 8.900562, 15.565268], [2.44942, 1.964491, 16.80086], [8.358969, 3.714616, 17.413106], [8.358976, 9.846449, 18.402788], [2.449284, 2.867283, 19.309547], [4.419243, 7.724607, 0.01131], [6.389201, 0.688888, 0.876948], [0.47951, 2.519383, 1.783707], [0.479516, 8.651215, 2.773388], [6.389065, 1.59168, 3.385634], [6.389501, 7.8701, 4.621226], [6.389133, 1.714236, 14.336395], [8.359074, 3.464528, 13.737968], [6.389059, 5.21137, 12.732208], [6.389068, 2.638514, 11.83629], [8.35897, 4.408812, 10.97956], [4.419243, 1.778085, 10.093247], [6.389216, 3.552189, 9.206934], [8.359117, 5.322488, 8.350204], [8.359127, 2.749631, 7.454286], [6.389111, 4.496473, 6.448527], [6.389153, 1.841935, 5.8501], [2.448985, 4.495732, 15.565268], [4.41932, 6.369321, 16.80086], [2.449269, 8.119447, 17.413106], [2.449276, 5.441619, 18.402788], [4.419184, 7.272113, 19.309547], [6.389143, 3.319776, 0.01131], [0.479501, 5.093718, 0.876948], [2.44941, 6.924213, 1.783707], [2.449416, 4.246385, 2.773388], [0.479365, 5.99651, 3.385634], [0.479801, 3.465269, 4.621226], [8.359033, 6.119067, 14.336395], [2.449374, 7.869359, 13.737968], [8.358959, 9.616201, 12.732208], [8.358968, 7.043344, 11.83629], [2.44927, 8.813643, 10.97956], [6.389143, 6.182916, 10.093247], [8.359116, 7.95702, 9.206934], [2.449417, 0.917657, 8.350204], [2.449427, 7.154462, 7.454286], [8.359011, 8.901304, 6.448527], [8.359053, 6.246765, 5.8501]]}}, {"cell": "Σ5(210) tilt boundary with one Co", "site": "in place of one Pt, 0.0 Å from site 2, 10 neighbours at 2.38–2.98 Å and the next at 3.71, +2.4 µB", "energy_from_the_grain_eV": -0.01, "dft_version": "0.2.0", "k_mesh": [4, 4, 2], "energy_eV": -1095824.2102916786, "stress_GPa": [[5.7151, 0.0006, 0.003], [0.0006, 4.4069, -0.0213], [0.003, -0.0213, -0.6325]], "total_site_moment_bohr_magnetons": 6.34, "start_made_by": "relaxation in the learned potential PET-OMat", "start_angstrom": {"symbols": ["Pt", "Pt", "Pt", "Pt", "Pt", "Pt", "Pt", "Pt", "Pt", "Pt", "Pt", "Pt", "Pt", "Pt", "Pt", "Pt", "Pt", "Pt", "Pt", "Pt", "Pt", "Pt", "Pt", "Pt", "Pt", "Pt", "Pt", "Pt", "Pt", "Pt", "Pt", "Pt", "Pt", "Pt", "Pt", "Pt", "Pt", "Pt", "Pt", "Pt", "Pt", "Pt", "Pt", "Pt", "Pt", "Pt", "Pt", "Pt", "Pt", "Pt", "Pt", "Pt", "Pt", "Pt", "Pt", "Pt", "Pt", "Pt", "Pt", "Pt", "Pt", "Pt", "Pt", "Pt", "Pt", "Pt", "Pt", "Co", "Pt", "Pt", "Pt", "Pt", "Pt", "Pt", "Pt", "Pt", "Pt", "Pt", "Pt", "Pt", "Pt", "Pt", "Pt", "Pt", "Pt", "Pt", "Pt", "Pt"], "cell": [[7.8796, 0.0, 0.0], [0.0, 8.809661, 0.0], [1.9699, 1.321449, 20.163874]], "positions": [[4.417504, 8.765524, 15.558504], [6.393948, 2.002444, 16.80989], [4.421491, 3.80693, 17.370585], [4.42194, 9.911355, 18.399803], [6.380435, 2.951287, 19.304358], [0.488511, 7.777193, -0.00671], [2.453262, 0.737614, 0.877458], [4.414209, 2.568794, 1.787243], [4.424225, 8.69339, 2.770534], [2.453382, 1.634275, 3.388958], [2.448447, 7.881503, 4.625808], [2.456912, 1.665948, 14.350587], [4.416166, 3.455647, 13.789338], [2.47458, 5.182587, 12.761936], [2.456877, 2.609244, 11.852382], [4.416663, 4.376142, 10.994219], [8.356717, 1.741393, 10.109198], [2.447438, 3.519502, 9.217036], [4.41673, 5.293152, 8.354384], [4.416842, 2.718146, 7.462596], [2.445053, 4.461032, 6.456414], [2.447195, 1.801294, 5.859378], [6.385445, 4.491061, 15.581556], [8.362539, 6.43639, 16.776688], [6.339182, 8.14108, 17.398945], [6.340314, 5.525809, 18.333884], [8.362499, 7.321014, 19.274832], [2.453198, 3.376717, -0.000915], [4.4161, 5.139014, 0.846056], [6.39279, 6.96757, 1.754082], [6.392429, 4.288311, 2.750533], [4.431738, 6.038194, 3.37061], [4.420771, 3.474446, 4.626263], [4.417504, 6.113367, 14.49529], [6.407436, 7.819572, 13.768139], [4.416851, 9.582196, 12.751269], [4.417035, 7.002586, 11.895602], [6.380476, 8.774158, 11.004351], [2.452079, 6.146213, 10.116243], [4.41685, 7.917367, 9.231772], [6.385755, 0.882692, 8.365776], [6.385203, 7.118791, 7.46366], [4.417888, 8.862729, 6.469567], [4.414087, 6.211657, 5.84415], [8.356974, 8.930207, 15.611794], [2.451734, 2.003481, 16.809102], [8.361148, 3.790596, 17.444506], [8.362541, 9.915087, 18.414101], [2.465352, 2.951465, 19.304243], [4.417409, 7.7769, -0.007192], [6.393313, 0.746376, 0.867616], [0.491549, 2.568795, 1.787503], [0.480524, 8.693358, 2.771284], [6.39316, 1.638002, 3.382316], [6.387827, 7.877442, 4.620687], [6.375716, 1.666585, 14.350831], [8.35726, 3.407235, 13.724313], [6.358817, 5.182564, 12.762168], [6.377188, 2.609259, 11.852585], [8.356327, 4.373921, 10.991102], [4.417205, 1.742617, 10.108515], [6.385752, 3.51943, 9.217596], [8.35621, 5.293493, 8.358871], [8.355897, 2.716319, 7.462497], [6.38728, 4.463031, 6.4576], [6.384735, 1.803786, 5.85616], [2.449627, 4.494376, 15.583412], [4.422294, 6.404043, 16.852453], [2.503224, 8.141901, 17.399775], [2.503955, 5.525833, 18.334794], [4.422499, 7.320124, 19.258154], [6.393079, 3.379334, -0.000196], [0.49055, 5.139069, 0.846869], [2.452411, 6.967888, 1.77365], [2.452571, 4.297482, 2.777122], [0.474764, 6.037836, 3.372227], [0.476603, 3.47437, 4.626693], [8.356083, 6.034937, 14.332692], [2.427078, 7.818955, 13.767877], [8.356711, 9.583274, 12.745616], [8.356836, 7.005111, 11.855593], [2.453117, 8.773822, 11.004676], [6.381355, 6.146255, 10.11709], [8.356227, 7.919519, 9.229389], [2.448067, 0.882838, 8.367314], [2.447382, 7.119695, 7.464519], [8.354602, 8.863472, 6.470312], [8.357042, 6.21408, 5.846689]]}, "relaxed_by_dft_angstrom": {"symbols": ["Pt", "Pt", "Pt", "Pt", "Pt", "Pt", "Pt", "Pt", "Pt", "Pt", "Pt", "Pt", "Pt", "Pt", "Pt", "Pt", "Pt", "Pt", "Pt", "Pt", "Pt", "Pt", "Pt", "Pt", "Pt", "Pt", "Pt", "Pt", "Pt", "Pt", "Pt", "Pt", "Pt", "Pt", "Pt", "Pt", "Pt", "Pt", "Pt", "Pt", "Pt", "Pt", "Pt", "Pt", "Pt", "Pt", "Pt", "Pt", "Pt", "Pt", "Pt", "Pt", "Pt", "Pt", "Pt", "Pt", "Pt", "Pt", "Pt", "Pt", "Pt", "Pt", "Pt", "Pt", "Pt", "Pt", "Pt", "Co", "Pt", "Pt", "Pt", "Pt", "Pt", "Pt", "Pt", "Pt", "Pt", "Pt", "Pt", "Pt", "Pt", "Pt", "Pt", "Pt", "Pt", "Pt", "Pt", "Pt"], "cell": [[7.8796, 0.0, 0.0], [0.0, 8.809661, 0.0], [1.9699, 1.321449, 20.163874]], "positions": [[4.419181, 8.766729, 15.56621], [6.393946, 1.980194, 16.814294], [4.420839, 3.763474, 17.387441], [4.421876, 9.892521, 18.400323], [6.379446, 2.943439, 19.311018], [0.489284, 7.772122, -0.010519], [2.451812, 0.743045, 0.879635], [4.41465, 2.577095, 1.790219], [4.421725, 8.704666, 2.766798], [2.452152, 1.648436, 3.389652], [2.449017, 7.892687, 4.622065], [2.448167, 1.675039, 14.352471], [4.417385, 3.458374, 13.795652], [2.470035, 5.182422, 12.765576], [2.459858, 2.610472, 11.850402], [4.416838, 4.378811, 10.997876], [8.356247, 1.741663, 10.10742], [2.449905, 3.520996, 9.216313], [4.417468, 5.295947, 8.353395], [4.417148, 2.718773, 7.461054], [2.447161, 4.460957, 6.457713], [2.446946, 1.803867, 5.860911], [6.380913, 4.504455, 15.597171], [8.361676, 6.400596, 16.781853], [6.352821, 8.12503, 17.388297], [6.352273, 5.507755, 18.343989], [8.361235, 7.320361, 19.276899], [2.451861, 3.373066, -0.001169], [4.408138, 5.143578, 0.847712], [6.391929, 6.971299, 1.753091], [6.391796, 4.304155, 2.753138], [4.425759, 6.054934, 3.369805], [4.424223, 3.485741, 4.623638], [4.418, 6.117042, 14.479249], [6.39983, 7.827522, 13.759698], [4.417227, 9.584775, 12.761086], [4.417056, 7.005347, 11.883423], [6.379203, 8.774967, 11.002598], [2.454674, 6.146171, 10.111331], [4.417309, 7.919844, 9.224038], [6.383629, 0.884881, 8.366303], [6.385915, 7.122175, 7.458368], [4.418045, 8.863117, 6.463309], [4.416564, 6.209305, 5.844493], [8.359179, 8.907815, 15.599088], [2.450234, 1.980264, 16.814381], [8.360746, 3.763003, 17.450753], [8.361581, 9.919643, 18.426215], [2.464064, 2.943415, 19.311039], [4.414657, 7.772191, -0.010725], [6.392058, 0.747207, 0.877484], [0.489367, 2.577417, 1.791166], [0.481399, 8.7048, 2.767223], [6.391613, 1.650221, 3.383481], [6.390051, 7.892841, 4.617271], [6.386502, 1.674776, 14.35241], [8.357207, 3.417076, 13.719379], [6.364811, 5.182438, 12.765855], [6.374144, 2.610242, 11.850533], [8.356798, 4.373746, 10.989386], [4.417265, 1.744758, 10.110466], [6.383875, 3.520828, 9.216548], [8.355988, 5.295987, 8.361909], [8.356855, 2.71696, 7.464038], [6.387441, 4.462082, 6.458481], [6.386748, 1.805472, 5.85897], [2.457523, 4.505613, 15.598064], [4.421179, 6.362719, 16.84936], [2.488555, 8.125449, 17.38935], [2.490474, 5.507945, 18.345134], [4.421612, 7.309124, 19.237281], [6.391625, 3.378237, 0.01166], [0.495585, 5.144019, 0.848649], [2.451774, 6.975302, 1.765294], [2.451213, 4.307916, 2.778693], [0.478279, 6.05459, 3.372283], [0.47525, 3.489122, 4.628877], [8.357557, 6.05423, 14.330846], [2.435865, 7.827548, 13.759684], [8.357214, 9.58539, 12.741129], [8.357203, 7.005993, 11.847789], [2.454742, 8.775182, 11.00218], [6.379207, 6.145912, 10.112361], [8.356409, 7.9218, 9.225245], [2.450149, 0.885387, 8.36758], [2.448294, 7.122048, 7.459153], [8.356034, 8.8627, 6.467383], [8.357201, 6.212241, 5.849584]]}}, {"cell": "Σ5(210) tilt boundary with one Co", "site": "in place of one Pt, 0.0 Å from site 8, 12 neighbours at 2.65–2.83 Å and the next at 3.90, +2.4 µB", "energy_from_the_grain_eV": 0.011, "dft_version": "0.2.0", "k_mesh": [4, 4, 2], "energy_eV": -1095824.1946906983, "stress_GPa": [[5.619, 0.0032, 0.0017], [0.0032, 4.1626, -0.2337], [0.0017, -0.2337, -0.8505]], "total_site_moment_bohr_magnetons": 6.12, "start_made_by": "relaxation in the learned potential PET-OMat", "start_angstrom": {"symbols": ["Pt", "Pt", "Pt", "Pt", "Pt", "Pt", "Pt", "Pt", "Pt", "Pt", "Pt", "Pt", "Pt", "Pt", "Co", "Pt", "Pt", "Pt", "Pt", "Pt", "Pt", "Pt", "Pt", "Pt", "Pt", "Pt", "Pt", "Pt", "Pt", "Pt", "Pt", "Pt", "Pt", "Pt", "Pt", "Pt", "Pt", "Pt", "Pt", "Pt", "Pt", "Pt", "Pt", "Pt", "Pt", "Pt", "Pt", "Pt", "Pt", "Pt", "Pt", "Pt", "Pt", "Pt", "Pt", "Pt", "Pt", "Pt", "Pt", "Pt", "Pt", "Pt", "Pt", "Pt", "Pt", "Pt", "Pt", "Pt", "Pt", "Pt", "Pt", "Pt", "Pt", "Pt", "Pt", "Pt", "Pt", "Pt", "Pt", "Pt", "Pt", "Pt", "Pt", "Pt", "Pt", "Pt", "Pt", "Pt"], "cell": [[7.8796, 0.0, 0.0], [0.0, 8.809661, 0.0], [1.9699, 1.321449, 20.163874]], "positions": [[4.407067, 8.912449, 15.541768], [6.393777, 2.005647, 16.79341], [4.422852, 3.75412, 17.407839], [4.422002, 9.876656, 18.393452], [6.394852, 2.895376, 19.307035], [0.483569, 7.750428, 0.009767], [2.454548, 0.711232, 0.874845], [4.423955, 2.541309, 1.787815], [4.424951, 8.672559, 2.778187], [2.453467, 1.607926, 3.385881], [2.448911, 7.868652, 4.631128], [2.445022, 1.699165, 14.297536], [4.400579, 3.428084, 13.706329], [2.44546, 5.127944, 12.725535], [2.445657, 2.624671, 11.824707], [4.382939, 4.361673, 11.007768], [8.391071, 1.774041, 10.137598], [2.446007, 3.518775, 9.262757], [4.411706, 5.303485, 8.381335], [4.411039, 2.724684, 7.484026], [2.4455, 4.478166, 6.479963], [2.445878, 1.835979, 5.851032], [6.388172, 4.531341, 15.575053], [8.361366, 6.41265, 16.795107], [6.393096, 8.163289, 17.403965], [6.393039, 5.476859, 18.403659], [8.364872, 7.300264, 19.30986], [2.453445, 3.345422, 0.01278], [4.424053, 5.11745, 0.883235], [6.393025, 6.945545, 1.788282], [6.393192, 4.269157, 2.783435], [4.420874, 6.020252, 3.395198], [4.421111, 3.481007, 4.639484], [4.401272, 6.075949, 14.333307], [6.38607, 7.835892, 13.731002], [4.393267, 9.626598, 12.719475], [4.399409, 7.029177, 11.844599], [6.385463, 8.805827, 10.988473], [2.445957, 6.165438, 10.10848], [4.406078, 7.956622, 9.223011], [6.385822, 0.905126, 8.366302], [6.385924, 7.141016, 7.477366], [4.412809, 8.881129, 6.45171], [4.422147, 6.220331, 5.86681], [8.366954, 8.912805, 15.542034], [2.455015, 2.004301, 16.781418], [8.362721, 3.753418, 17.408146], [8.364598, 9.877034, 18.393715], [2.453168, 2.89364, 19.303382], [4.424356, 7.750185, 0.009222], [6.393685, 0.711636, 0.87844], [0.483111, 2.538938, 1.783548], [0.480986, 8.672019, 2.778319], [6.394252, 1.614692, 3.392881], [6.388165, 7.875183, 4.636587], [6.385234, 1.686282, 14.333472], [8.370241, 3.428618, 13.707533], [6.385818, 5.193233, 12.726271], [6.385666, 2.621155, 11.845995], [8.387908, 4.361999, 11.007643], [4.380293, 1.774231, 10.138075], [6.385603, 3.530545, 9.246605], [8.360271, 5.30338, 8.380917], [8.360925, 2.724317, 7.484067], [6.386372, 4.471937, 6.498264], [6.385612, 1.829168, 5.863249], [2.447144, 4.486732, 15.556641], [4.426766, 6.413622, 16.794687], [2.452434, 8.157617, 17.405541], [2.453659, 5.474378, 18.398504], [4.42288, 7.300185, 19.309704], [6.394298, 3.346196, 0.013038], [0.484307, 5.117179, 0.883576], [2.453553, 6.946782, 1.785593], [2.452438, 4.264864, 2.783655], [0.486675, 6.020138, 3.395328], [0.476076, 3.478305, 4.637425], [8.369699, 6.077502, 14.333708], [2.446443, 7.846302, 13.74729], [8.378092, 9.626926, 12.71891], [8.372204, 7.029369, 11.844462], [2.445805, 8.836436, 11.001322], [6.386004, 6.17372, 10.111671], [8.365307, 7.956715, 9.222809], [2.446296, 0.901991, 8.351893], [2.446153, 7.134528, 7.463467], [8.359494, 8.881283, 6.451572], [8.34872, 6.22065, 5.866319]]}, "relaxed_by_dft_angstrom": {"symbols": ["Pt", "Pt", "Pt", "Pt", "Pt", "Pt", "Pt", "Pt", "Pt", "Pt", "Pt", "Pt", "Pt", "Pt", "Co", "Pt", "Pt", "Pt", "Pt", "Pt", "Pt", "Pt", "Pt", "Pt", "Pt", "Pt", "Pt", "Pt", "Pt", "Pt", "Pt", "Pt", "Pt", "Pt", "Pt", "Pt", "Pt", "Pt", "Pt", "Pt", "Pt", "Pt", "Pt", "Pt", "Pt", "Pt", "Pt", "Pt", "Pt", "Pt", "Pt", "Pt", "Pt", "Pt", "Pt", "Pt", "Pt", "Pt", "Pt", "Pt", "Pt", "Pt", "Pt", "Pt", "Pt", "Pt", "Pt", "Pt", "Pt", "Pt", "Pt", "Pt", "Pt", "Pt", "Pt", "Pt", "Pt", "Pt", "Pt", "Pt", "Pt", "Pt", "Pt", "Pt", "Pt", "Pt", "Pt", "Pt"], "cell": [[7.8796, 0.0, 0.0], [0.0, 8.809661, 0.0], [1.9699, 1.321449, 20.163874]], "positions": [[4.412071, 8.881396, 15.526473], [6.393619, 2.022658, 16.788293], [4.423734, 3.76068, 17.416694], [4.423076, 9.878201, 18.383979], [6.393368, 2.896846, 19.308647], [0.482932, 7.751009, 0.000795], [2.456039, 0.712481, 0.872404], [4.424187, 2.546032, 1.792629], [4.423694, 8.676492, 2.768932], [2.451833, 1.614629, 3.382201], [2.45033, 7.878576, 4.623446], [2.446902, 1.672598, 14.325014], [4.407705, 3.419748, 13.72451], [2.446951, 5.11842, 12.732052], [2.446507, 2.618846, 11.849919], [4.390389, 4.359627, 11.020049], [8.38144, 1.769821, 10.134832], [2.445812, 3.504084, 9.279265], [4.406829, 5.300093, 8.3943], [4.409166, 2.718631, 7.488174], [2.445464, 4.469908, 6.489647], [2.447309, 1.832008, 5.847292], [6.388999, 4.577107, 15.597368], [8.358643, 6.41366, 16.795683], [6.391056, 8.171697, 17.396988], [6.392166, 5.482502, 18.41162], [8.365, 7.301687, 19.306561], [2.452925, 3.348656, 0.018846], [4.423591, 5.121709, 0.886954], [6.392856, 6.945769, 1.781571], [6.391887, 4.270243, 2.790169], [4.421437, 6.033094, 3.397293], [4.422327, 3.500283, 4.646689], [4.395515, 6.073737, 14.329704], [6.387143, 7.819955, 13.711702], [4.386847, 9.630849, 12.718069], [4.39756, 7.030364, 11.832867], [6.386018, 8.811662, 10.979251], [2.446006, 6.152896, 10.112376], [4.400226, 7.960782, 9.20885], [6.386428, 0.897829, 8.345396], [6.38653, 7.133318, 7.469713], [4.418133, 8.875684, 6.430583], [4.414188, 6.208616, 5.873493], [8.363903, 8.881452, 15.526639], [2.452575, 2.025807, 16.795237], [8.35995, 3.761601, 17.416944], [8.362101, 9.878768, 18.385669], [2.452453, 2.893626, 19.310936], [4.423061, 7.749524, -0.000441], [6.390039, 0.712267, 0.876638], [0.481941, 2.540502, 1.785806], [0.481443, 8.673732, 2.768133], [6.394667, 1.611594, 3.391211], [6.38921, 7.862542, 4.627732], [6.385995, 1.658108, 14.334608], [8.365811, 3.419459, 13.724526], [6.38652, 5.195185, 12.730721], [6.386145, 2.622045, 11.857333], [8.38149, 4.359837, 11.020385], [4.390764, 1.769776, 10.134012], [6.386163, 3.530958, 9.25506], [8.36501, 5.300026, 8.393635], [8.363548, 2.717973, 7.487813], [6.387306, 4.47237, 6.5202], [6.385317, 1.841667, 5.859061], [2.44906, 4.499825, 15.557508], [4.425607, 6.413524, 16.795821], [2.451171, 8.16589, 17.394417], [2.452663, 5.476183, 18.403264], [4.419912, 7.301091, 19.306856], [6.392881, 3.348638, 0.019026], [0.482294, 5.120043, 0.887453], [2.452816, 6.946492, 1.779919], [2.452421, 4.270526, 2.788675], [0.484602, 6.029722, 3.397342], [0.476695, 3.492565, 4.642815], [8.378696, 6.07317, 14.329491], [2.447045, 7.84439, 13.728477], [8.385926, 9.6308, 12.718665], [8.374986, 7.030355, 11.833005], [2.446246, 8.835394, 10.989266], [6.386319, 6.190377, 10.104759], [8.371926, 7.961037, 9.208699], [2.446034, 0.903431, 8.345377], [2.446174, 7.13665, 7.461443], [8.355208, 8.876396, 6.429284], [8.357741, 6.209293, 5.872495]]}}, {"cell": "Σ5(210) tilt boundary with one Co", "site": "in place of one Pt, 0.1 Å from site 1, 10 neighbours at 2.37–2.92 Å and the next at 3.70, +2.4 µB", "energy_from_the_grain_eV": 0.02, "dft_version": "0.2.0", "k_mesh": [4, 4, 2], "energy_eV": -1095824.1819928542, "stress_GPa": [[5.84, 0.003, -0.0037], [0.003, 4.4001, 0.134], [-0.0037, 0.134, -0.696]], "total_site_moment_bohr_magnetons": 7.37, "start_made_by": "relaxation in the learned potential PET-OMat", "start_angstrom": {"symbols": ["Pt", "Pt", "Pt", "Pt", "Pt", "Pt", "Pt", "Pt", "Pt", "Pt", "Pt", "Pt", "Pt", "Pt", "Pt", "Pt", "Pt", "Pt", "Pt", "Pt", "Pt", "Co", "Pt", "Pt", "Pt", "Pt", "Pt", "Pt", "Pt", "Pt", "Pt", "Pt", "Pt", "Pt", "Pt", "Pt", "Pt", "Pt", "Pt", "Pt", "Pt", "Pt", "Pt", "Pt", "Pt", "Pt", "Pt", "Pt", "Pt", "Pt", "Pt", "Pt", "Pt", "Pt", "Pt", "Pt", "Pt", "Pt", "Pt", "Pt", "Pt", "Pt", "Pt", "Pt", "Pt", "Pt", "Pt", "Pt", "Pt", "Pt", "Pt", "Pt", "Pt", "Pt", "Pt", "Pt", "Pt", "Pt", "Pt", "Pt", "Pt", "Pt", "Pt", "Pt", "Pt", "Pt", "Pt", "Pt"], "cell": [[7.8796, 0.0, 0.0], [0.0, 8.809661, 0.0], [1.9699, 1.321449, 20.163874]], "positions": [[4.418562, 8.907158, 15.574346], [6.393957, 1.972142, 16.808213], [4.42095, 3.720645, 17.420449], [4.421272, 9.859392, 18.425368], [6.378688, 2.872491, 19.330819], [0.488124, 7.738066, 0.040995], [2.451633, 0.705103, 0.948714], [4.395002, 2.522661, 1.814433], [4.40911, 8.676353, 2.815917], [2.450125, 1.618036, 3.560463], [2.449505, 7.901974, 4.647866], [2.44771, 1.716533, 14.343467], [4.41815, 3.468049, 13.744438], [2.447386, 5.212021, 12.737026], [2.447931, 2.631753, 11.8355], [4.412192, 4.403004, 10.986352], [8.365389, 1.776821, 10.061889], [2.448527, 3.543138, 9.196191], [4.410855, 5.286628, 8.346104], [4.37966, 2.714791, 7.400349], [2.448622, 4.440682, 6.403486], [2.448659, 1.909732, 5.912508], [6.387455, 4.502584, 15.570728], [8.361511, 6.379845, 16.806242], [6.388417, 8.130603, 17.429066], [6.390178, 5.447249, 18.410566], [8.360926, 7.281316, 19.322379], [2.451598, 3.326937, 0.025499], [4.414543, 5.097144, 0.885919], [6.390759, 6.940116, 1.799554], [6.390248, 4.258982, 2.758597], [4.432627, 6.004634, 3.393569], [4.392045, 3.43807, 4.647887], [4.417025, 6.129526, 14.336344], [6.38702, 7.877068, 13.724298], [4.416811, 9.621667, 12.720621], [4.417987, 7.046618, 11.82783], [6.38778, 8.815239, 10.953733], [2.448163, 6.176124, 10.094052], [4.412735, 7.952705, 9.186206], [6.388272, 0.906456, 8.320115], [6.388743, 7.12845, 7.458869], [4.354961, 8.929088, 6.421675], [4.412151, 6.247671, 5.858326], [8.356219, 8.903437, 15.573275], [2.44866, 1.972916, 16.812598], [8.359626, 3.723886, 17.429106], [8.359907, 9.858107, 18.424352], [2.463595, 2.872654, 19.332653], [4.414135, 7.738112, 0.041286], [6.390583, 0.698688, 0.892208], [0.506372, 2.52283, 1.813845], [0.492107, 8.675682, 2.815276], [6.390981, 1.623744, 3.375796], [6.389097, 7.909861, 4.663597], [6.386453, 1.714785, 14.336913], [8.356335, 3.467569, 13.744667], [6.387242, 5.212277, 12.730191], [6.387901, 2.63473, 11.825698], [8.363324, 4.402833, 10.986356], [4.410583, 1.77662, 10.06233], [6.388396, 3.53766, 9.199226], [8.366111, 5.286752, 8.346106], [8.39771, 2.715107, 7.399894], [6.388852, 4.472685, 6.460127], [6.387732, 1.818454, 5.837151], [2.446904, 4.504526, 15.573771], [4.42113, 6.375708, 16.805453], [2.452541, 8.131337, 17.428934], [2.451292, 5.446808, 18.411242], [4.421297, 7.281659, 19.319268], [6.390696, 3.32282, 0.022521], [0.488286, 5.097014, 0.88579], [2.450707, 6.926868, 1.808818], [2.45063, 4.251157, 2.804757], [0.468957, 6.003827, 3.393784], [0.50651, 3.436452, 4.647263], [8.356342, 6.128188, 14.336821], [2.447257, 7.877715, 13.734999], [8.357903, 9.622054, 12.72094], [8.357301, 7.046553, 11.828236], [2.447458, 8.816005, 10.95991], [6.388185, 6.171753, 10.085262], [8.363361, 7.952668, 9.186206], [2.448505, 0.921894, 8.280364], [2.448749, 7.132589, 7.463297], [8.422012, 8.92917, 6.421568], [8.364757, 6.248074, 5.858387]]}, "relaxed_by_dft_angstrom": {"symbols": ["Pt", "Pt", "Pt", "Pt", "Pt", "Pt", "Pt", "Pt", "Pt", "Pt", "Pt", "Pt", "Pt", "Pt", "Pt", "Pt", "Pt", "Pt", "Pt", "Pt", "Pt", "Co", "Pt", "Pt", "Pt", "Pt", "Pt", "Pt", "Pt", "Pt", "Pt", "Pt", "Pt", "Pt", "Pt", "Pt", "Pt", "Pt", "Pt", "Pt", "Pt", "Pt", "Pt", "Pt", "Pt", "Pt", "Pt", "Pt", "Pt", "Pt", "Pt", "Pt", "Pt", "Pt", "Pt", "Pt", "Pt", "Pt", "Pt", "Pt", "Pt", "Pt", "Pt", "Pt", "Pt", "Pt", "Pt", "Pt", "Pt", "Pt", "Pt", "Pt", "Pt", "Pt", "Pt", "Pt", "Pt", "Pt", "Pt", "Pt", "Pt", "Pt", "Pt", "Pt", "Pt", "Pt", "Pt", "Pt"], "cell": [[7.8796, 0.0, 0.0], [0.0, 8.809661, 0.0], [1.9699, 1.321449, 20.163874]], "positions": [[4.420579, 8.88911, 15.568396], [6.391258, 1.960641, 16.805871], [4.421071, 3.71518, 17.415258], [4.420802, 9.854878, 18.420355], [6.376263, 2.873739, 19.320698], [0.488038, 7.748487, 0.039212], [2.450398, 0.714771, 0.936934], [4.401093, 2.535365, 1.802702], [4.395999, 8.699554, 2.822497], [2.450243, 1.6848, 3.535899], [2.449203, 7.986246, 4.692464], [2.448061, 1.711203, 14.34226], [4.417968, 3.461421, 13.745122], [2.448514, 5.204177, 12.743477], [2.448429, 2.628284, 11.833408], [4.411523, 4.397564, 10.987486], [8.364752, 1.774093, 10.060005], [2.448608, 3.535875, 9.187962], [4.405464, 5.272426, 8.344118], [4.37513, 2.706774, 7.388685], [2.449097, 4.426633, 6.380443], [2.448539, 1.829798, 5.906237], [6.389824, 4.483897, 15.565621], [8.36064, 6.371152, 16.811742], [6.389588, 8.124582, 17.428998], [6.388366, 5.44629, 18.408922], [8.359904, 7.284154, 19.323859], [2.450613, 3.331723, 0.020664], [4.412927, 5.111971, 0.882774], [6.390057, 6.967281, 1.790916], [6.390295, 4.275709, 2.732443], [4.444393, 6.035937, 3.389612], [4.412296, 3.480878, 4.641076], [4.417818, 6.119195, 14.342447], [6.388005, 7.871754, 13.728535], [4.417569, 9.618848, 12.721472], [4.416194, 7.040412, 11.83808], [6.388072, 8.809924, 10.960006], [2.448506, 6.165364, 10.099779], [4.413541, 7.939106, 9.201447], [6.388395, 0.891844, 8.323356], [6.388415, 7.08888, 7.474678], [4.387437, 8.902534, 6.454053], [4.403627, 6.243305, 5.85819], [8.356567, 8.882649, 15.56496], [2.449494, 1.962216, 16.810635], [8.358292, 3.71584, 17.426252], [8.359477, 9.855704, 18.420432], [2.464085, 2.874715, 19.32266], [4.412742, 7.748473, 0.039385], [6.38998, 0.713234, 0.88961], [0.499582, 2.535568, 1.803338], [0.503912, 8.699788, 2.822561], [6.389672, 1.64168, 3.377674], [6.389203, 7.925391, 4.660932], [6.388206, 1.710496, 14.333722], [8.358501, 3.461284, 13.744311], [6.387859, 5.206569, 12.734424], [6.387998, 2.630371, 11.821909], [8.364688, 4.397854, 10.987407], [4.411796, 1.77379, 10.060069], [6.388151, 3.532076, 9.194838], [8.371307, 5.272469, 8.34429], [8.402059, 2.706778, 7.388787], [6.388376, 4.465743, 6.454751], [6.388745, 1.819501, 5.841137], [2.447345, 4.490908, 15.575852], [4.420489, 6.370726, 16.810138], [2.450442, 8.126472, 17.42911], [2.452323, 5.446852, 18.409721], [4.420545, 7.286118, 19.321348], [6.389915, 3.32612, 0.010458], [0.487836, 5.111963, 0.882513], [2.450317, 6.949834, 1.818516], [2.450233, 4.288998, 2.782367], [0.45622, 6.036306, 3.389626], [0.487441, 3.480796, 4.641428], [8.358269, 6.117157, 14.342302], [2.448821, 7.871155, 13.740975], [8.358605, 9.619027, 12.721198], [8.360096, 7.04089, 11.838305], [2.448441, 8.810541, 10.969941], [6.388152, 6.162313, 10.098031], [8.363126, 7.939027, 9.201721], [2.448694, 0.909955, 8.295269], [2.448609, 7.121497, 7.473281], [8.389527, 8.902198, 6.45444], [8.373014, 6.242694, 5.858427]]}}, {"cell": "Σ5(210) tilt boundary with one Co", "site": "interstitial, 10 neighbours at 2.41–2.96 Å and the next at 3.41, +2.3 µB", "energy_from_the_grain_eV": 0.261, "dft_version": "0.2.0", "k_mesh": [4, 4, 2], "energy_eV": -1108360.6846177855, "stress_GPa": [[3.3324, 0.0056, -0.0015], [0.0056, 1.9686, -0.1686], [-0.0015, -0.1686, -3.3918]], "total_site_moment_bohr_magnetons": 6.25, "start_made_by": "relaxation in the learned potential PET-OMat", "start_angstrom": {"symbols": ["Pt", "Pt", "Pt", "Pt", "Pt", "Pt", "Pt", "Pt", "Pt", "Pt", "Pt", "Pt", "Pt", "Pt", "Pt", "Pt", "Pt", "Pt", "Pt", "Pt", "Pt", "Pt", "Pt", "Pt", "Pt", "Pt", "Pt", "Pt", "Pt", "Pt", "Pt", "Pt", "Pt", "Pt", "Pt", "Pt", "Pt", "Pt", "Pt", "Pt", "Pt", "Pt", "Pt", "Pt", "Pt", "Pt", "Pt", "Pt", "Pt", "Pt", "Pt", "Pt", "Pt", "Pt", "Pt", "Pt", "Pt", "Pt", "Pt", "Pt", "Pt", "Pt", "Pt", "Pt", "Pt", "Pt", "Pt", "Pt", "Pt", "Pt", "Pt", "Pt", "Pt", "Pt", "Pt", "Pt", "Pt", "Pt", "Pt", "Pt", "Pt", "Pt", "Pt", "Pt", "Pt", "Pt", "Pt", "Pt", "Co"], "cell": [[7.8796, 0.0, 0.0], [0.0, 8.809661, 0.0], [1.9699, 1.321449, 20.163874]], "positions": [[4.454054, 8.86057, 15.590139], [6.388927, 1.954331, 16.816222], [4.462604, 3.813534, 17.400639], [4.39782, 9.95583, 18.457177], [6.38937, 2.94135, 19.308377], [0.480336, 7.785263, 0.071414], [2.466095, 0.743517, 0.915924], [4.419697, 2.56869, 1.815575], [4.41772, 8.704483, 2.825834], [2.438704, 1.644739, 3.40279], [2.447156, 7.876586, 4.639102], [2.445369, 1.625515, 14.372689], [4.374864, 3.407868, 13.700651], [2.447627, 5.174125, 12.703851], [2.447023, 2.582463, 11.840419], [4.421146, 4.345579, 10.958433], [8.357804, 1.734788, 10.078278], [2.447368, 3.507343, 9.204768], [4.419181, 5.288609, 8.347995], [4.417841, 2.726231, 7.454402], [2.446488, 4.47886, 6.462006], [2.448892, 1.829165, 5.861214], [6.388145, 4.243419, 15.431943], [8.554571, 6.426514, 16.840002], [6.388608, 8.218499, 17.660943], [6.389806, 5.533715, 18.381082], [8.384687, 7.324185, 19.356369], [2.468921, 3.357472, 0.041357], [4.421266, 5.140961, 0.889964], [6.390519, 6.975394, 1.8176], [6.389096, 4.293346, 2.793938], [4.421316, 6.034587, 3.393709], [4.413107, 3.480026, 4.634509], [4.392703, 6.080827, 14.32832], [6.385757, 7.862914, 13.510172], [4.393725, 9.577331, 12.706547], [4.39598, 6.980307, 11.79107], [6.386581, 8.774257, 10.925553], [2.447459, 6.132046, 10.068512], [4.417349, 7.921567, 9.184139], [6.387048, 0.885525, 8.323344], [6.385702, 7.126717, 7.449388], [4.420642, 8.885408, 6.440788], [4.413607, 6.225145, 5.855624], [8.31544, 8.854042, 15.587006], [2.452468, 2.097491, 16.810129], [8.31653, 3.811095, 17.400677], [8.381105, 9.95656, 18.455033], [2.4511, 2.902353, 19.346801], [4.41986, 7.794684, 0.082168], [6.374579, 0.74245, 0.912045], [0.480424, 2.564368, 1.800452], [0.481982, 8.699102, 2.810001], [6.401527, 1.637771, 3.394891], [6.388737, 7.87247, 4.635813], [6.386111, 1.652623, 14.331312], [8.398739, 3.407786, 13.699902], [6.386206, 5.15146, 12.708198], [6.386319, 2.578599, 11.832644], [8.352385, 4.345443, 10.959764], [4.415967, 1.734432, 10.078173], [6.386605, 3.50562, 9.198528], [8.354943, 5.286883, 8.351139], [8.355915, 2.725364, 7.453578], [6.387209, 4.483455, 6.454279], [6.384353, 1.842666, 5.848633], [2.447665, 4.492442, 15.543784], [4.223243, 6.429399, 16.840632], [2.447772, 8.298078, 17.468779], [2.449624, 5.435843, 18.505147], [4.395208, 7.323851, 19.357584], [6.372008, 3.356707, 0.041256], [0.480156, 5.136438, 0.912797], [2.449251, 6.974811, 1.818514], [2.450491, 4.296644, 2.791661], [0.479186, 6.038508, 3.402948], [0.482059, 3.480387, 4.635088], [8.380528, 6.080045, 14.327528], [2.447196, 7.826962, 13.709564], [8.378712, 9.577215, 12.706269], [8.377952, 6.980088, 11.790897], [2.446694, 8.766217, 10.947359], [6.386785, 6.133678, 10.081899], [8.356533, 7.921165, 9.184021], [2.44744, 0.88584, 8.338749], [2.448326, 7.132019, 7.450193], [8.353237, 8.8879, 6.443092], [8.359502, 6.228594, 5.863301], [6.38807, 6.843595, 15.690512]]}, "relaxed_by_dft_angstrom": {"symbols": ["Pt", "Pt", "Pt", "Pt", "Pt", "Pt", "Pt", "Pt", "Pt", "Pt", "Pt", "Pt", "Pt", "Pt", "Pt", "Pt", "Pt", "Pt", "Pt", "Pt", "Pt", "Pt", "Pt", "Pt", "Pt", "Pt", "Pt", "Pt", "Pt", "Pt", "Pt", "Pt", "Pt", "Pt", "Pt", "Pt", "Pt", "Pt", "Pt", "Pt", "Pt", "Pt", "Pt", "Pt", "Pt", "Pt", "Pt", "Pt", "Pt", "Pt", "Pt", "Pt", "Pt", "Pt", "Pt", "Pt", "Pt", "Pt", "Pt", "Pt", "Pt", "Pt", "Pt", "Pt", "Pt", "Pt", "Pt", "Pt", "Pt", "Pt", "Pt", "Pt", "Pt", "Pt", "Pt", "Pt", "Pt", "Pt", "Pt", "Pt", "Pt", "Pt", "Pt", "Pt", "Pt", "Pt", "Pt", "Pt", "Co"], "cell": [[7.8796, 0.0, 0.0], [0.0, 8.809661, 0.0], [1.9699, 1.321449, 20.163874]], "positions": [[4.439651, 8.897193, 15.61214], [6.388435, 1.944046, 16.81845], [4.459271, 3.77865, 17.405231], [4.398697, 9.941702, 18.46318], [6.387677, 2.933551, 19.316458], [0.479504, 7.774161, 0.071129], [2.46471, 0.73729, 0.922341], [4.419111, 2.571008, 1.819079], [4.416016, 8.703866, 2.816564], [2.438588, 1.649466, 3.404651], [2.448827, 7.882175, 4.635263], [2.447269, 1.665341, 14.372548], [4.382243, 3.419804, 13.697491], [2.447938, 5.177168, 12.701058], [2.447822, 2.588878, 11.832487], [4.419109, 4.353327, 10.957846], [8.359876, 1.738267, 10.081212], [2.447846, 3.514168, 9.196976], [4.419813, 5.29629, 8.344871], [4.420373, 2.729157, 7.454848], [2.447416, 4.480131, 6.457892], [2.449532, 1.831201, 5.865021], [6.387566, 4.243524, 15.431015], [8.570721, 6.39977, 16.839078], [6.388715, 8.210458, 17.640665], [6.388821, 5.517343, 18.366746], [8.383276, 7.314753, 19.348148], [2.467594, 3.350724, 0.041971], [4.419155, 5.134617, 0.883873], [6.390622, 6.970079, 1.811348], [6.38787, 4.293021, 2.794034], [4.421724, 6.036349, 3.388442], [4.415513, 3.482594, 4.637017], [4.388793, 6.098868, 14.316271], [6.387538, 7.875383, 13.525159], [4.390623, 9.581205, 12.715734], [4.391153, 6.991824, 11.787243], [6.387112, 8.77905, 10.93337], [2.447777, 6.137027, 10.063506], [4.416215, 7.927257, 9.180697], [6.38715, 0.889165, 8.334135], [6.385658, 7.132774, 7.444901], [4.4219, 8.88668, 6.43658], [4.414373, 6.226546, 5.852029], [8.33602, 8.895594, 15.611376], [2.449277, 2.075704, 16.822466], [8.31749, 3.77803, 17.404904], [8.378739, 9.942442, 18.462925], [2.450025, 2.888439, 19.361714], [4.418498, 7.783251, 0.074165], [6.373082, 0.737309, 0.919389], [0.478863, 2.565578, 1.80689], [0.481915, 8.699654, 2.812311], [6.39868, 1.639869, 3.4], [6.388291, 7.872993, 4.629435], [6.387758, 1.659239, 14.327168], [8.392708, 3.419922, 13.696816], [6.386902, 5.163506, 12.704299], [6.386968, 2.584436, 11.829613], [8.355221, 4.352981, 10.958581], [4.414672, 1.738453, 10.081222], [6.387126, 3.512777, 9.199616], [8.354697, 5.293868, 8.347918], [8.354705, 2.727151, 7.454328], [6.387919, 4.484327, 6.453233], [6.385741, 1.838896, 5.856395], [2.448015, 4.486706, 15.53784], [4.206043, 6.40042, 16.839521], [2.448338, 8.276752, 17.463291], [2.448567, 5.405968, 18.504919], [4.394326, 7.314848, 19.34853], [6.369976, 3.349899, 0.041795], [0.478872, 5.133311, 0.907558], [2.44738, 6.968493, 1.813885], [2.450224, 4.297911, 2.791447], [0.476459, 6.039437, 3.399985], [0.482207, 3.487989, 4.636085], [8.38639, 6.098512, 14.315451], [2.447766, 7.852431, 13.731315], [8.384018, 9.581174, 12.715181], [8.383277, 6.991483, 11.786547], [2.447415, 8.770442, 10.948529], [6.386767, 6.14162, 10.078364], [8.358573, 7.926617, 9.180089], [2.447762, 0.891859, 8.340366], [2.449647, 7.136932, 7.442784], [8.353326, 8.88843, 6.437622], [8.360456, 6.230544, 5.861638], [6.388132, 6.790698, 15.69931]]}}, {"cell": "clean Σ9(221) tilt boundary", "k_mesh": [4, 4, 2], "energy_eV": -1203525.8249037806, "stress_GPa": [[3.3946, -0.0, -0.0], [-0.0, 2.3259, 0.1208], [-0.0, 0.1208, -1.2792]], "total_site_moment_bohr_magnetons": 0.0, "start_made_by": "relaxation in the learned potential PET-OMat", "start_angstrom": {"symbols": ["Pt", "Pt", "Pt", "Pt", "Pt", "Pt", "Pt", "Pt", "Pt", "Pt", "Pt", "Pt", "Pt", "Pt", "Pt", "Pt", "Pt", "Pt", "Pt", "Pt", "Pt", "Pt", "Pt", "Pt", "Pt", "Pt", "Pt", "Pt", "Pt", "Pt", "Pt", "Pt", "Pt", "Pt", "Pt", "Pt", "Pt", "Pt", "Pt", "Pt", "Pt", "Pt", "Pt", "Pt", "Pt", "Pt", "Pt", "Pt", "Pt", "Pt", "Pt", "Pt", "Pt", "Pt", "Pt", "Pt", "Pt", "Pt", "Pt", "Pt", "Pt", "Pt", "Pt", "Pt", "Pt", "Pt", "Pt", "Pt", "Pt", "Pt", "Pt", "Pt", "Pt", "Pt", "Pt", "Pt", "Pt", "Pt", "Pt", "Pt", "Pt", "Pt", "Pt", "Pt", "Pt", "Pt", "Pt", "Pt", "Pt", "Pt", "Pt", "Pt", "Pt", "Pt", "Pt", "Pt"], "cell": [[8.357578, -0.0, -0.0], [-0.0, 8.357578, -0.0], [0.0, -0.835758, 21.700238]], "positions": [[0.687233, 4.968288, 16.364785], [2.080163, 0.817056, 17.518938], [0.687233, 3.093377, 18.173391], [2.080163, 5.440417, 18.677649], [0.687233, -0.65236, 19.332204], [2.080163, 1.646918, 20.132494], [0.687233, 4.044079, 20.742742], [2.080163, 6.387118, 21.317211], [0.687233, 1.113119, 0.409642], [2.080163, 3.456158, 0.984111], [0.687233, 5.853319, 1.594359], [2.080163, 8.152597, 2.394649], [0.687233, 2.059821, 3.049204], [2.080163, 4.40686, 3.553462], [0.687233, 6.683182, 4.207915], [2.080163, 2.531949, 5.362068], [2.080163, 7.262632, 15.732146], [0.687233, 1.244306, 15.19602], [2.080163, 3.504013, 14.542173], [0.687233, 5.818249, 13.769785], [2.080163, -0.184557, 13.14174], [0.687233, 2.145994, 12.554243], [2.080163, 4.441418, 11.825982], [0.687233, 6.758152, 11.163267], [2.080163, 0.742085, 10.563586], [0.687233, 3.058819, 9.900871], [2.080163, 5.354244, 9.17261], [0.687233, 7.684794, 8.585113], [2.080163, 1.681988, 7.957068], [0.687233, 3.996224, 7.18468], [2.080163, 6.255931, 6.530833], [0.687233, 0.237605, 5.994707], [3.473093, 4.968288, 16.364785], [4.866022, 0.817056, 17.518938], [3.473093, 3.093377, 18.173391], [4.866022, 5.440417, 18.677649], [3.473093, -0.65236, 19.332204], [4.866022, 1.646918, 20.132494], [3.473093, 4.044079, 20.742742], [4.866022, 6.387118, 21.317211], [3.473093, 1.113119, 0.409642], [4.866022, 3.456158, 0.984111], [3.473093, 5.853319, 1.594359], [4.866022, 8.152597, 2.394649], [3.473093, 2.059821, 3.049204], [4.866022, 4.40686, 3.553462], [3.473093, 6.683182, 4.207915], [4.866022, 2.531949, 5.362068], [4.866022, 7.262632, 15.732146], [3.473093, 1.244306, 15.19602], [4.866022, 3.504013, 14.542173], [3.473093, 5.818249, 13.769785], [4.866022, -0.184557, 13.14174], [3.473093, 2.145994, 12.554243], [4.866022, 4.441418, 11.825982], [3.473093, 6.758152, 11.163267], [4.866022, 0.742085, 10.563586], [3.473093, 3.058819, 9.900871], [4.866022, 5.354244, 9.17261], [3.473093, 7.684794, 8.585113], [4.866022, 1.681988, 7.957068], [3.473093, 3.996224, 7.18468], [4.866022, 6.255931, 6.530833], [3.473093, 0.237605, 5.994707], [6.258952, 4.968288, 16.364785], [7.651882, 0.817056, 17.518938], [6.258952, 3.093377, 18.173391], [7.651882, 5.440417, 18.677649], [6.258952, -0.65236, 19.332204], [7.651882, 1.646918, 20.132494], [6.258952, 4.044079, 20.742742], [7.651882, 6.387118, 21.317211], [6.258952, 1.113119, 0.409642], [7.651882, 3.456158, 0.984111], [6.258952, 5.853319, 1.594359], [7.651882, 8.152597, 2.394649], [6.258952, 2.059821, 3.049204], [7.651882, 4.40686, 3.553462], [6.258952, 6.683182, 4.207915], [7.651882, 2.531949, 5.362068], [7.651882, 7.262632, 15.732146], [6.258952, 1.244306, 15.19602], [7.651882, 3.504013, 14.542173], [6.258952, 5.818249, 13.769785], [7.651882, -0.184557, 13.14174], [6.258952, 2.145994, 12.554243], [7.651882, 4.441418, 11.825982], [6.258952, 6.758152, 11.163267], [7.651882, 0.742085, 10.563586], [6.258952, 3.058819, 9.900871], [7.651882, 5.354244, 9.17261], [6.258952, 7.684794, 8.585113], [7.651882, 1.681988, 7.957068], [6.258952, 3.996224, 7.18468], [7.651882, 6.255931, 6.530833], [6.258952, 0.237605, 5.994707]]}, "relaxed_by_dft_angstrom": {"symbols": ["Pt", "Pt", "Pt", "Pt", "Pt", "Pt", "Pt", "Pt", "Pt", "Pt", "Pt", "Pt", "Pt", "Pt", "Pt", "Pt", "Pt", "Pt", "Pt", "Pt", "Pt", "Pt", "Pt", "Pt", "Pt", "Pt", "Pt", "Pt", "Pt", "Pt", "Pt", "Pt", "Pt", "Pt", "Pt", "Pt", "Pt", "Pt", "Pt", "Pt", "Pt", "Pt", "Pt", "Pt", "Pt", "Pt", "Pt", "Pt", "Pt", "Pt", "Pt", "Pt", "Pt", "Pt", "Pt", "Pt", "Pt", "Pt", "Pt", "Pt", "Pt", "Pt", "Pt", "Pt", "Pt", "Pt", "Pt", "Pt", "Pt", "Pt", "Pt", "Pt", "Pt", "Pt", "Pt", "Pt", "Pt", "Pt", "Pt", "Pt", "Pt", "Pt", "Pt", "Pt", "Pt", "Pt", "Pt", "Pt", "Pt", "Pt", "Pt", "Pt", "Pt", "Pt", "Pt", "Pt"], "cell": [[8.357578, 0.0, 0.0], [0.0, 8.357578, 0.0], [0.0, -0.835758, 21.700238]], "positions": [[0.687233, 4.967512, 16.358728], [2.080163, 0.787674, 17.532526], [0.687233, 3.085748, 18.166855], [2.080163, 5.41784, 18.670108], [0.687233, -0.672473, 19.336219], [2.080163, 1.645806, 20.129926], [0.687233, 4.046754, 20.746951], [2.080163, 6.384783, 21.322869], [0.687233, 1.115454, 0.403984], [2.080163, 3.453483, 0.979902], [0.687233, 5.854431, 1.596927], [2.080163, 8.172711, 2.390634], [0.687233, 2.082397, 3.056745], [2.080163, 4.414489, 3.559998], [0.687233, 6.712563, 4.194327], [2.080163, 2.532725, 5.368125], [2.080163, 7.266, 15.711458], [0.687233, 1.245569, 15.215263], [2.080163, 3.506523, 14.548405], [0.687233, 5.819234, 13.757438], [2.080163, -0.182701, 13.127717], [0.687233, 2.153963, 12.572871], [2.080163, 4.440197, 11.824924], [0.687233, 6.74884, 11.146258], [2.080163, 0.751398, 10.580595], [0.687233, 3.06004, 9.901929], [2.080163, 5.346274, 9.153982], [0.687233, 7.682938, 8.599136], [2.080163, 1.681003, 7.969415], [0.687233, 3.993714, 7.178448], [2.080163, 6.254669, 6.51159], [0.687233, 0.234237, 6.015395], [3.473093, 4.967512, 16.358728], [4.866022, 0.787674, 17.532526], [3.473093, 3.085748, 18.166855], [4.866022, 5.41784, 18.670108], [3.473093, -0.672473, 19.336219], [4.866022, 1.645806, 20.129926], [3.473093, 4.046754, 20.746951], [4.866022, 6.384783, 21.322869], [3.473093, 1.115454, 0.403984], [4.866022, 3.453483, 0.979902], [3.473093, 5.854431, 1.596927], [4.866022, 8.172711, 2.390634], [3.473093, 2.082397, 3.056745], [4.866022, 4.414489, 3.559998], [3.473093, 6.712563, 4.194327], [4.866022, 2.532725, 5.368125], [4.866022, 7.266, 15.711458], [3.473093, 1.245569, 15.215263], [4.866022, 3.506523, 14.548405], [3.473093, 5.819234, 13.757438], [4.866022, -0.182701, 13.127717], [3.473093, 2.153963, 12.572871], [4.866022, 4.440197, 11.824924], [3.473093, 6.74884, 11.146258], [4.866022, 0.751398, 10.580595], [3.473093, 3.06004, 9.901929], [4.866022, 5.346274, 9.153982], [3.473093, 7.682938, 8.599136], [4.866022, 1.681003, 7.969415], [3.473093, 3.993714, 7.178448], [4.866022, 6.254669, 6.51159], [3.473093, 0.234237, 6.015395], [6.258952, 4.967512, 16.358728], [7.651882, 0.787674, 17.532526], [6.258952, 3.085748, 18.166855], [7.651882, 5.41784, 18.670108], [6.258952, -0.672473, 19.336219], [7.651882, 1.645806, 20.129926], [6.258952, 4.046754, 20.746951], [7.651882, 6.384783, 21.322869], [6.258952, 1.115454, 0.403984], [7.651882, 3.453483, 0.979902], [6.258952, 5.854431, 1.596927], [7.651882, 8.172711, 2.390634], [6.258952, 2.082397, 3.056745], [7.651882, 4.414489, 3.559998], [6.258952, 6.712563, 4.194327], [7.651882, 2.532725, 5.368125], [7.651882, 7.266, 15.711458], [6.258952, 1.245569, 15.215263], [7.651882, 3.506523, 14.548405], [6.258952, 5.819234, 13.757438], [7.651882, -0.182701, 13.127717], [6.258952, 2.153963, 12.572871], [7.651882, 4.440197, 11.824924], [6.258952, 6.74884, 11.146258], [7.651882, 0.751398, 10.580595], [6.258952, 3.06004, 9.901929], [7.651882, 5.346274, 9.153982], [6.258952, 7.682938, 8.599136], [7.651882, 1.681003, 7.969415], [6.258952, 3.993714, 7.178448], [7.651882, 6.254669, 6.51159], [6.258952, 0.234237, 6.015395]]}}, {"cell": "Σ9(221) tilt boundary with one Co", "site": "in place of one Pt, 0.0 Å from site 8, with like sites only 2.78 Å apart, 12 neighbours at 2.66–2.81 Å and the next at 3.89, +2.4 µB", "energy_from_the_grain_eV": -0.035, "dft_version": "0.2.0", "k_mesh": [4, 4, 2], "energy_eV": -1196121.23565534, "stress_GPa": [[3.8534, -0.0, -0.0], [-0.0, 2.6764, 0.0861], [-0.0, 0.0861, -0.7879]], "total_site_moment_bohr_magnetons": 5.2, "start_made_by": "relaxation in the learned potential PET-OMat", "start_angstrom": {"symbols": ["Pt", "Pt", "Pt", "Pt", "Pt", "Pt", "Pt", "Pt", "Pt", "Pt", "Pt", "Pt", "Pt", "Pt", "Pt", "Pt", "Pt", "Pt", "Pt", "Pt", "Pt", "Pt", "Pt", "Pt", "Pt", "Pt", "Pt", "Pt", "Pt", "Pt", "Pt", "Pt", "Pt", "Pt", "Pt", "Pt", "Pt", "Pt", "Pt", "Pt", "Pt", "Pt", "Pt", "Pt", "Pt", "Pt", "Pt", "Pt", "Pt", "Pt", "Pt", "Pt", "Pt", "Pt", "Pt", "Pt", "Pt", "Pt", "Pt", "Pt", "Pt", "Pt", "Pt", "Pt", "Pt", "Pt", "Pt", "Pt", "Pt", "Pt", "Co", "Pt", "Pt", "Pt", "Pt", "Pt", "Pt", "Pt", "Pt", "Pt", "Pt", "Pt", "Pt", "Pt", "Pt", "Pt", "Pt", "Pt", "Pt", "Pt", "Pt", "Pt", "Pt", "Pt", "Pt", "Pt"], "cell": [[8.357578, 0.0, 0.0], [0.0, 8.357578, 0.0], [0.0, -0.835758, 21.700238]], "positions": [[0.68724, 4.981028, 16.369363], [2.081107, 0.789695, 17.545952], [0.686322, 3.094764, 18.166941], [2.081107, 5.408951, 18.692537], [0.690158, -0.66568, 19.363346], [2.081107, 1.672967, 20.134076], [0.6383, 4.051989, 20.743004], [2.081107, 6.375713, 21.332769], [0.685981, 1.137183, 0.40422], [2.081107, 3.484577, 0.971213], [0.688531, 5.854999, 1.598122], [2.081107, 8.168271, 2.386564], [0.689063, 2.068071, 3.049654], [2.081107, 4.412153, 3.558225], [0.684951, 6.711203, 4.199014], [2.081107, 2.53809, 5.365521], [2.081107, 7.272375, 15.720638], [0.687023, 1.250877, 15.227805], [2.081107, 3.508718, 14.556615], [0.688177, 5.822115, 13.766558], [2.081107, -0.178816, 13.135622], [0.687507, 2.156267, 12.581527], [2.081107, 4.441691, 11.831253], [0.688026, 6.750468, 11.153139], [2.081107, 0.754045, 10.586185], [0.687866, 3.061958, 9.906532], [2.081107, 5.347639, 9.157782], [0.688092, 7.686698, 8.604684], [2.081107, 1.68491, 7.970521], [0.686965, 3.995393, 7.177125], [2.081107, 6.259002, 6.515827], [0.688253, 0.238646, 6.016355], [3.474974, 4.981028, 16.369363], [4.867482, 0.805983, 17.549016], [3.475892, 3.094764, 18.166941], [4.881713, 5.429048, 18.70478], [3.472056, -0.66568, 19.363346], [4.880838, 1.682105, 20.139823], [3.523914, 4.051989, 20.743004], [4.889723, 6.346113, 21.314776], [3.476233, 1.137183, 0.40422], [4.890323, 3.489741, 0.946007], [3.473684, 5.854999, 1.598122], [4.870932, 8.154202, 2.375191], [3.473151, 2.068071, 3.049654], [4.866827, 4.411793, 3.541474], [3.477264, 6.711203, 4.199014], [4.870149, 2.533864, 5.357142], [4.868488, 7.273254, 15.729379], [3.475192, 1.250877, 15.227805], [4.86901, 3.510177, 14.563021], [3.474037, 5.822115, 13.766558], [4.866757, -0.182211, 13.137932], [3.474708, 2.156267, 12.581527], [4.867531, 4.442024, 11.834082], [3.474188, 6.750468, 11.153139], [4.866706, 0.754617, 10.588649], [3.474349, 3.061958, 9.906532], [4.867191, 5.346655, 9.158543], [3.474122, 7.686698, 8.604684], [4.866916, 1.685576, 7.969563], [3.47525, 3.995393, 7.177125], [4.867096, 6.260311, 6.519857], [3.473961, 0.238646, 6.016355], [6.259896, 4.967244, 16.383078], [7.65231, 0.805983, 17.549016], [6.259896, 3.124104, 18.244064], [7.63808, 5.429048, 18.70478], [6.259896, -0.647649, 19.354179], [7.638954, 1.682105, 20.139823], [6.259896, 4.035547, 20.762125], [7.630069, 6.346113, 21.314776], [6.259896, 1.109915, 0.395487], [7.62947, 3.489741, 0.946007], [6.259896, 5.835394, 1.562706], [7.64886, 8.154202, 2.375191], [6.259896, 2.078555, 3.029218], [7.652966, 4.411793, 3.541474], [6.259896, 6.709851, 4.204476], [7.649644, 2.533864, 5.357142], [7.651304, 7.273254, 15.729379], [6.259896, 1.245717, 15.225657], [7.650782, 3.510177, 14.563021], [6.259896, 5.820894, 13.773261], [7.653035, -0.182211, 13.137932], [6.259896, 2.15607, 12.583164], [7.652261, 4.442024, 11.834082], [6.259896, 6.750128, 11.154594], [7.653086, 0.754617, 10.588649], [6.259896, 3.061542, 9.907269], [7.652601, 5.346655, 9.158543], [6.259896, 7.687284, 8.608231], [7.652876, 1.685576, 7.969563], [6.259896, 3.994506, 7.175432], [7.652697, 6.260311, 6.519857], [6.259896, 0.237901, 6.020242]]}, "relaxed_by_dft_angstrom": {"symbols": ["Pt", "Pt", "Pt", "Pt", "Pt", "Pt", "Pt", "Pt", "Pt", "Pt", "Pt", "Pt", "Pt", "Pt", "Pt", "Pt", "Pt", "Pt", "Pt", "Pt", "Pt", "Pt", "Pt", "Pt", "Pt", "Pt", "Pt", "Pt", "Pt", "Pt", "Pt", "Pt", "Pt", "Pt", "Pt", "Pt", "Pt", "Pt", "Pt", "Pt", "Pt", "Pt", "Pt", "Pt", "Pt", "Pt", "Pt", "Pt", "Pt", "Pt", "Pt", "Pt", "Pt", "Pt", "Pt", "Pt", "Pt", "Pt", "Pt", "Pt", "Pt", "Pt", "Pt", "Pt", "Pt", "Pt", "Pt", "Pt", "Pt", "Pt", "Co", "Pt", "Pt", "Pt", "Pt", "Pt", "Pt", "Pt", "Pt", "Pt", "Pt", "Pt", "Pt", "Pt", "Pt", "Pt", "Pt", "Pt", "Pt", "Pt", "Pt", "Pt", "Pt", "Pt", "Pt", "Pt"], "cell": [[8.357578, 0.0, 0.0], [0.0, 8.357578, 0.0], [0.0, -0.835758, 21.700238]], "positions": [[0.684746, 4.968796, 16.372487], [2.081107, 0.788942, 17.540475], [0.688925, 3.091227, 18.176784], [2.081107, 5.401819, 18.701419], [0.693124, -0.668849, 19.359813], [2.081107, 1.668281, 20.13373], [0.640678, 4.052536, 20.747088], [2.081107, 6.383776, 21.338146], [0.691493, 1.152328, 0.414518], [2.081107, 3.502439, 0.974844], [0.686411, 5.862872, 1.598108], [2.081107, 8.159239, 2.389416], [0.693254, 2.05069, 3.058542], [2.081107, 4.410077, 3.554921], [0.68353, 6.704178, 4.20742], [2.081107, 2.545815, 5.367273], [2.081107, 7.261087, 15.726754], [0.688521, 1.243355, 15.223237], [2.081107, 3.504903, 14.55566], [0.687292, 5.818064, 13.770464], [2.081107, -0.180913, 13.139982], [0.687442, 2.15454, 12.578126], [2.081107, 4.441672, 11.833002], [0.687762, 6.753006, 11.157318], [2.081107, 0.752775, 10.583802], [0.687927, 3.063031, 9.905173], [2.081107, 5.350923, 9.163808], [0.688198, 7.689068, 8.602218], [2.081107, 1.687189, 7.969166], [0.687408, 3.999771, 7.177875], [2.081107, 6.26468, 6.521256], [0.6877, 0.244871, 6.011608], [3.477468, 4.968796, 16.372487], [4.865395, 0.814836, 17.543985], [3.473289, 3.091227, 18.176784], [4.877463, 5.43186, 18.711133], [3.46909, -0.668849, 19.359813], [4.880297, 1.676375, 20.142984], [3.521536, 4.052536, 20.747088], [4.888212, 6.355904, 21.310801], [3.470722, 1.152328, 0.414518], [4.888496, 3.494815, 0.947207], [3.475803, 5.862872, 1.598108], [4.872002, 8.145182, 2.371903], [3.46896, 2.05069, 3.058542], [4.861613, 4.409444, 3.529031], [3.478684, 6.704178, 4.20742], [4.874272, 2.541091, 5.35431], [4.866554, 7.268457, 15.734046], [3.473693, 1.243355, 15.223237], [4.870758, 3.505347, 14.564243], [3.474922, 5.818064, 13.770464], [4.866325, -0.1834, 13.140576], [3.474772, 2.15454, 12.578126], [4.867234, 4.441564, 11.833807], [3.474453, 6.753006, 11.157318], [4.867043, 0.754777, 10.584799], [3.474287, 3.063031, 9.905173], [4.866835, 5.350037, 9.161821], [3.474016, 7.689068, 8.602218], [4.867345, 1.689297, 7.965272], [3.474806, 3.999771, 7.177875], [4.865983, 6.265044, 6.526247], [3.474514, 0.244871, 6.011608], [6.259896, 4.98118, 16.384392], [7.654397, 0.814836, 17.543985], [6.259896, 3.118467, 18.220142], [7.642329, 5.43186, 18.711133], [6.259896, -0.644786, 19.35131], [7.639495, 1.676375, 20.142984], [6.259896, 4.029411, 20.720997], [7.63158, 6.355904, 21.310801], [6.259896, 1.111171, 0.39688], [7.631296, 3.494815, 0.947207], [6.259896, 5.835933, 1.556094], [7.64779, 8.145182, 2.371903], [6.259896, 2.071352, 3.020757], [7.65818, 4.409444, 3.529031], [6.259896, 6.699779, 4.215174], [7.64552, 2.541091, 5.35431], [7.653238, 7.268457, 15.734046], [6.259896, 1.239207, 15.220838], [7.649035, 3.505347, 14.564243], [6.259896, 5.817672, 13.772178], [7.653467, -0.1834, 13.140576], [6.259896, 2.154437, 12.580586], [7.652558, 4.441564, 11.833807], [6.259896, 6.753184, 11.157212], [7.652749, 0.754777, 10.584799], [6.259896, 3.063363, 9.905057], [7.652958, 5.350037, 9.161821], [6.259896, 7.690116, 8.605578], [7.652447, 1.689297, 7.965272], [6.259896, 4.001016, 7.175374], [7.653809, 6.265044, 6.526247], [6.259896, 0.241012, 6.015626]]}}, {"cell": "Σ9(221) tilt boundary with one Co", "site": "in place of one Pt, 0.0 Å from site 5, with like sites only 2.76 Å apart, 12 neighbours at 2.72–2.84 Å and the next at 3.82, +2.4 µB", "energy_from_the_grain_eV": 0.041, "dft_version": "0.2.0", "k_mesh": [4, 4, 2], "energy_eV": -1196121.1576432986, "stress_GPa": [[3.8488, -0.0, -0.0], [-0.0, 2.6236, 0.1606], [-0.0, 0.1606, -0.675]], "total_site_moment_bohr_magnetons": 5.06, "start_made_by": "relaxation in the learned potential PET-OMat", "start_angstrom": {"symbols": ["Pt", "Pt", "Pt", "Pt", "Pt", "Pt", "Pt", "Pt", "Pt", "Pt", "Pt", "Pt", "Pt", "Pt", "Pt", "Pt", "Pt", "Pt", "Pt", "Pt", "Pt", "Pt", "Pt", "Pt", "Pt", "Pt", "Pt", "Pt", "Pt", "Pt", "Pt", "Pt", "Pt", "Pt", "Pt", "Pt", "Pt", "Pt", "Pt", "Pt", "Co", "Pt", "Pt", "Pt", "Pt", "Pt", "Pt", "Pt", "Pt", "Pt", "Pt", "Pt", "Pt", "Pt", "Pt", "Pt", "Pt", "Pt", "Pt", "Pt", "Pt", "Pt", "Pt", "Pt", "Pt", "Pt", "Pt", "Pt", "Pt", "Pt", "Pt", "Pt", "Pt", "Pt", "Pt", "Pt", "Pt", "Pt", "Pt", "Pt", "Pt", "Pt", "Pt", "Pt", "Pt", "Pt", "Pt", "Pt", "Pt", "Pt", "Pt", "Pt", "Pt", "Pt", "Pt", "Pt"], "cell": [[8.357578, 0.0, 0.0], [0.0, 8.357578, 0.0], [0.0, -0.835758, 21.700238]], "positions": [[0.690691, 4.975795, 16.374412], [2.084248, 0.799127, 17.549131], [0.683919, 3.088746, 18.180599], [2.079767, 5.424902, 18.698649], [0.688399, -0.670504, 19.3479], [2.104284, 1.632341, 20.158234], [0.691689, 4.029234, 20.767944], [2.098795, 6.421601, 21.350106], [0.736981, 1.121378, 0.401587], [2.102373, 3.419626, 0.975947], [0.690237, 5.866828, 1.595932], [2.102552, 8.197768, 2.349465], [0.688124, 2.08155, 3.058184], [2.080566, 4.415427, 3.554566], [0.685698, 6.707688, 4.190284], [2.085505, 2.525672, 5.359992], [2.081166, 7.272969, 15.726008], [0.688034, 1.249823, 15.224353], [2.082117, 3.510687, 14.560792], [0.688918, 5.821935, 13.766466], [2.080905, -0.180264, 13.135238], [0.688587, 2.158028, 12.580237], [2.081443, 4.44343, 11.83114], [0.688561, 6.751889, 11.150927], [2.081042, 0.755457, 10.584343], [0.688535, 3.064502, 9.905188], [2.081781, 5.349795, 9.154179], [0.689403, 7.689131, 8.600752], [2.081242, 1.686547, 7.968474], [0.689162, 4.000593, 7.177096], [2.082629, 6.259537, 6.50605], [0.688554, 0.238014, 6.009677], [3.474037, 4.976482, 16.377105], [4.863826, 0.799127, 17.549131], [3.474037, 3.094214, 18.1937], [4.868306, 5.424902, 18.698649], [3.474037, -0.653444, 19.384005], [4.84379, 1.632341, 20.158234], [3.474037, 4.06611, 20.763291], [4.849279, 6.421601, 21.350106], [3.474037, 1.127231, 0.396201], [4.8457, 3.419626, 0.975947], [3.474037, 5.844381, 1.600394], [4.845522, 8.197768, 2.349465], [3.474037, 2.09935, 3.000153], [4.867508, 4.415427, 3.554566], [3.474037, 6.734397, 4.174796], [4.862568, 2.525672, 5.359992], [4.866907, 7.272969, 15.726008], [3.474037, 1.247752, 15.22537], [4.865956, 3.510687, 14.560792], [3.474037, 5.822323, 13.767979], [4.867168, -0.180264, 13.135238], [3.474037, 2.15728, 12.580114], [4.866631, 4.44343, 11.83114], [3.474037, 6.751927, 11.151222], [4.867031, 0.755457, 10.584343], [3.474037, 3.064379, 9.904373], [4.866292, 5.349795, 9.154179], [3.474037, 7.686312, 8.600879], [4.866832, 1.686547, 7.968474], [3.474037, 3.996487, 7.17247], [4.865445, 6.259537, 6.50605], [3.474037, 0.235869, 6.014464], [6.257382, 4.975795, 16.374412], [7.652826, 0.791481, 17.539524], [6.264154, 3.088746, 18.180599], [7.652826, 5.414781, 18.692576], [6.259675, -0.670504, 19.3479], [7.652826, 1.628587, 20.141791], [6.256384, 4.029234, 20.767944], [7.652826, 6.394868, 21.333842], [6.211092, 1.121378, 0.401587], [7.652826, 3.435013, 0.984074], [6.257836, 5.866828, 1.595932], [7.652826, 8.190029, 2.376785], [6.259949, 2.08155, 3.058184], [7.652826, 4.41671, 3.552635], [6.262375, 6.707688, 4.190284], [7.652826, 2.538606, 5.369125], [7.652826, 7.269247, 15.7184], [6.260039, 1.249823, 15.224353], [7.652826, 3.51196, 14.560282], [6.259155, 5.821935, 13.766466], [7.652826, -0.179648, 13.132907], [6.259486, 2.158028, 12.580237], [7.652826, 4.443651, 11.830945], [6.259513, 6.751889, 11.150927], [7.652826, 0.756237, 10.584917], [6.259538, 3.064502, 9.905188], [7.652826, 5.350946, 9.157497], [6.25867, 7.689131, 8.600752], [7.652826, 1.686993, 7.969612], [6.258911, 4.000593, 7.177096], [7.652826, 6.266422, 6.518599], [6.259519, 0.238014, 6.009677]]}, "relaxed_by_dft_angstrom": {"symbols": ["Pt", "Pt", "Pt", "Pt", "Pt", "Pt", "Pt", "Pt", "Pt", "Pt", "Pt", "Pt", "Pt", "Pt", "Pt", "Pt", "Pt", "Pt", "Pt", "Pt", "Pt", "Pt", "Pt", "Pt", "Pt", "Pt", "Pt", "Pt", "Pt", "Pt", "Pt", "Pt", "Pt", "Pt", "Pt", "Pt", "Pt", "Pt", "Pt", "Pt", "Co", "Pt", "Pt", "Pt", "Pt", "Pt", "Pt", "Pt", "Pt", "Pt", "Pt", "Pt", "Pt", "Pt", "Pt", "Pt", "Pt", "Pt", "Pt", "Pt", "Pt", "Pt", "Pt", "Pt", "Pt", "Pt", "Pt", "Pt", "Pt", "Pt", "Pt", "Pt", "Pt", "Pt", "Pt", "Pt", "Pt", "Pt", "Pt", "Pt", "Pt", "Pt", "Pt", "Pt", "Pt", "Pt", "Pt", "Pt", "Pt", "Pt", "Pt", "Pt", "Pt", "Pt", "Pt", "Pt"], "cell": [[8.357578, 0.0, 0.0], [0.0, 8.357578, 0.0], [0.0, -0.835758, 21.700238]], "positions": [[0.691541, 4.984339, 16.376439], [2.084856, 0.805074, 17.547695], [0.681087, 3.095133, 18.168945], [2.079321, 5.430138, 18.707601], [0.687225, -0.670637, 19.346347], [2.101781, 1.634532, 20.151259], [0.685679, 4.006174, 20.768674], [2.092001, 6.408454, 21.3489], [0.74213, 1.114433, 0.400076], [2.100609, 3.420163, 0.974235], [0.68878, 5.871829, 1.594883], [2.100966, 8.194113, 2.361935], [0.689839, 2.077886, 3.051092], [2.076375, 4.412559, 3.552126], [0.68173, 6.691908, 4.202172], [2.085711, 2.526071, 5.361128], [2.082189, 7.274689, 15.728524], [0.688647, 1.251976, 15.221755], [2.082238, 3.512786, 14.562135], [0.689553, 5.823623, 13.768328], [2.081502, -0.178833, 13.137755], [0.688691, 2.158329, 12.578218], [2.080924, 4.443178, 11.832509], [0.688503, 6.754365, 11.154511], [2.081394, 0.755687, 10.581552], [0.688415, 3.066247, 9.904293], [2.081194, 5.352775, 9.157932], [0.689701, 7.69193, 8.599478], [2.082324, 1.68909, 7.967813], [0.6884, 4.002144, 7.176412], [2.082313, 6.262716, 6.511361], [0.688825, 0.240665, 6.003812], [3.474037, 4.9815, 16.382124], [4.863217, 0.805074, 17.547695], [3.474037, 3.099314, 18.198143], [4.868753, 5.430138, 18.707601], [3.474037, -0.64496, 19.396618], [4.846292, 1.634532, 20.151259], [3.474037, 4.06189, 20.769336], [4.856073, 6.408454, 21.3489], [3.474037, 1.113591, 0.378286], [4.847465, 3.420163, 0.974235], [3.474037, 5.849829, 1.602689], [4.847108, 8.194113, 2.361935], [3.474037, 2.116073, 2.993464], [4.871698, 4.412559, 3.552126], [3.474037, 6.717757, 4.182606], [4.862363, 2.526071, 5.361128], [4.865885, 7.274689, 15.728524], [3.474037, 1.249878, 15.225468], [4.865835, 3.512786, 14.562135], [3.474037, 5.821828, 13.770109], [4.866572, -0.178833, 13.137755], [3.474037, 2.157123, 12.579803], [4.867149, 4.443178, 11.832509], [3.474037, 6.753453, 11.154727], [4.86668, 0.755687, 10.581552], [3.474037, 3.067022, 9.904347], [4.866879, 5.352775, 9.157932], [3.474037, 7.688637, 8.597722], [4.86575, 1.68909, 7.967813], [3.474037, 4.002024, 7.173887], [4.86576, 6.262716, 6.511361], [3.474037, 0.23882, 6.006875], [6.256532, 4.984339, 16.376439], [7.652826, 0.79728, 17.531856], [6.266987, 3.095133, 18.168945], [7.652826, 5.414629, 18.698978], [6.260849, -0.670637, 19.346347], [7.652826, 1.611959, 20.131583], [6.262395, 4.006174, 20.768674], [7.652826, 6.38948, 21.330462], [6.205944, 1.114433, 0.400076], [7.652826, 3.424074, 0.981917], [6.259294, 5.871829, 1.594883], [7.652826, 8.185938, 2.378677], [6.258235, 2.077886, 3.051092], [7.652826, 4.41443, 3.543636], [6.266344, 6.691908, 4.202172], [7.652826, 2.541353, 5.362278], [7.652826, 7.271366, 15.71871], [6.259426, 1.251976, 15.221755], [7.652826, 3.514303, 14.560314], [6.25852, 5.823623, 13.768328], [7.652826, -0.177313, 13.1339], [6.259383, 2.158329, 12.578218], [7.652826, 4.444436, 11.831835], [6.259571, 6.754365, 11.154511], [7.652826, 0.757321, 10.581476], [6.259658, 3.066247, 9.904293], [7.652826, 5.353533, 9.160757], [6.258373, 7.69193, 8.599478], [7.652826, 1.68907, 7.966482], [6.259673, 4.002144, 7.176412], [7.652826, 6.272725, 6.528878], [6.259248, 0.240665, 6.003812]]}}, {"cell": "Σ9(221) tilt boundary with one Co", "site": "in place of one Pt, 0.0 Å from site 10, with like sites only 2.77 Å apart, 12 neighbours at 2.70–2.79 Å and the next at 3.90, +2.3 µB", "energy_from_the_grain_eV": 0.193, "dft_version": "0.2.0", "k_mesh": [4, 4, 2], "energy_eV": -1196121.0058003229, "stress_GPa": [[3.8817, -0.0, -0.0], [-0.0, 2.7059, 0.0895], [-0.0, 0.0895, -0.6741]], "total_site_moment_bohr_magnetons": 5.63, "start_made_by": "relaxation in the learned potential PET-OMat", "start_angstrom": {"symbols": ["Pt", "Pt", "Pt", "Pt", "Pt", "Pt", "Pt", "Pt", "Pt", "Pt", "Pt", "Pt", "Pt", "Pt", "Pt", "Pt", "Pt", "Pt", "Pt", "Pt", "Pt", "Pt", "Pt", "Pt", "Pt", "Pt", "Pt", "Pt", "Pt", "Pt", "Pt", "Pt", "Pt", "Pt", "Pt", "Pt", "Pt", "Pt", "Pt", "Pt", "Pt", "Pt", "Pt", "Pt", "Pt", "Pt", "Pt", "Pt", "Pt", "Pt", "Pt", "Pt", "Pt", "Pt", "Pt", "Pt", "Pt", "Pt", "Pt", "Pt", "Pt", "Pt", "Pt", "Pt", "Pt", "Pt", "Pt", "Pt", "Pt", "Pt", "Pt", "Pt", "Pt", "Pt", "Pt", "Pt", "Pt", "Pt", "Pt", "Pt", "Pt", "Pt", "Pt", "Co", "Pt", "Pt", "Pt", "Pt", "Pt", "Pt", "Pt", "Pt", "Pt", "Pt", "Pt", "Pt"], "cell": [[8.357578, 0.0, 0.0], [0.0, 8.357578, 0.0], [0.0, -0.835758, 21.700238]], "positions": [[0.689264, 4.959432, 16.360129], [2.081107, 0.783846, 17.519984], [0.687671, 3.080995, 18.167492], [2.081107, 5.415114, 18.670135], [0.687008, -0.67234, 19.329944], [2.081107, 1.643036, 20.12795], [0.687528, 4.0474, 20.746885], [2.081107, 6.386781, 21.32135], [0.687322, 1.115915, 0.404882], [2.081107, 3.453469, 0.981033], [0.687792, 5.858165, 1.598235], [2.081107, 8.176289, 2.395105], [0.687469, 2.086047, 3.062595], [2.081107, 4.41993, 3.561106], [0.686778, 6.716041, 4.201673], [2.081107, 2.541947, 5.373613], [2.081107, 7.247557, 15.700321], [0.688023, 1.23756, 15.200301], [2.081107, 3.52554, 14.536544], [0.637455, 5.832339, 13.765697], [2.081107, -0.186841, 13.128243], [0.684657, 2.168656, 12.575579], [2.081107, 4.468363, 11.844718], [0.688659, 6.756031, 11.155912], [2.081107, 0.761429, 10.585687], [0.688027, 3.065037, 9.918684], [2.081107, 5.349279, 9.165528], [0.687025, 7.685953, 8.606873], [2.081107, 1.682135, 7.97013], [0.686697, 3.998173, 7.195705], [2.081107, 6.2586, 6.519681], [0.688647, 0.240082, 6.021639], [3.47295, 4.959432, 16.360129], [4.869649, 0.788645, 17.524306], [3.474543, 3.080995, 18.167492], [4.869502, 5.418694, 18.660134], [3.475206, -0.67234, 19.329944], [4.868928, 1.647097, 20.125142], [3.474686, 4.0474, 20.746885], [4.867358, 6.384904, 21.320414], [3.474892, 1.115915, 0.404882], [4.867932, 3.454369, 0.979301], [3.474422, 5.858165, 1.598235], [4.867588, 8.174783, 2.395778], [3.474745, 2.086047, 3.062595], [4.867032, 4.417731, 3.561958], [3.475436, 6.716041, 4.201673], [4.86776, 2.543358, 5.379602], [4.873756, 7.256178, 15.690288], [3.474191, 1.23756, 15.200301], [4.882836, 3.55047, 14.530869], [3.524759, 5.832339, 13.765697], [4.886663, -0.210632, 13.144099], [3.477557, 2.168656, 12.575579], [4.892303, 4.469072, 11.875999], [3.473555, 6.756031, 11.155912], [4.868111, 0.744298, 10.597026], [3.474187, 3.065037, 9.918684], [4.869969, 5.349578, 9.187209], [3.475189, 7.685953, 8.606873], [4.869764, 1.685228, 7.983917], [3.475517, 3.998173, 7.195705], [4.868574, 6.262991, 6.528677], [3.473567, 0.240082, 6.021639], [6.259896, 5.002792, 16.326866], [7.650143, 0.788645, 17.524306], [6.259896, 3.095941, 18.13857], [7.65029, 5.418694, 18.660134], [6.259896, -0.671964, 19.333572], [7.650864, 1.647097, 20.125142], [6.259896, 4.044834, 20.736972], [7.652434, 6.384904, 21.320414], [6.259896, 1.11553, 0.404907], [7.65186, 3.454369, 0.979301], [6.259896, 5.856074, 1.596045], [7.652204, 8.174783, 2.395778], [6.259896, 2.084503, 3.063989], [7.65276, 4.417731, 3.561958], [6.259896, 6.713486, 4.203066], [7.652032, 2.543358, 5.379602], [7.646036, 7.256178, 15.690288], [6.259896, 1.281079, 15.221034], [7.636956, 3.55047, 14.530869], [6.259896, 5.841597, 13.767079], [7.633129, -0.210632, 13.144099], [6.259896, 2.140449, 12.588637], [7.627489, 4.469072, 11.875999], [6.259896, 6.740396, 11.203644], [7.651681, 0.744298, 10.597026], [6.259896, 3.063754, 9.940189], [7.649823, 5.349578, 9.187209], [6.259896, 7.684169, 8.614104], [7.650028, 1.685228, 7.983917], [6.259896, 3.999473, 7.204407], [7.651218, 6.262991, 6.528677], [6.259896, 0.24234, 6.019628]]}, "relaxed_by_dft_angstrom": {"symbols": ["Pt", "Pt", "Pt", "Pt", "Pt", "Pt", "Pt", "Pt", "Pt", "Pt", "Pt", "Pt", "Pt", "Pt", "Pt", "Pt", "Pt", "Pt", "Pt", "Pt", "Pt", "Pt", "Pt", "Pt", "Pt", "Pt", "Pt", "Pt", "Pt", "Pt", "Pt", "Pt", "Pt", "Pt", "Pt", "Pt", "Pt", "Pt", "Pt", "Pt", "Pt", "Pt", "Pt", "Pt", "Pt", "Pt", "Pt", "Pt", "Pt", "Pt", "Pt", "Pt", "Pt", "Pt", "Pt", "Pt", "Pt", "Pt", "Pt", "Pt", "Pt", "Pt", "Pt", "Pt", "Pt", "Pt", "Pt", "Pt", "Pt", "Pt", "Pt", "Pt", "Pt", "Pt", "Pt", "Pt", "Pt", "Pt", "Pt", "Pt", "Pt", "Pt", "Pt", "Co", "Pt", "Pt", "Pt", "Pt", "Pt", "Pt", "Pt", "Pt", "Pt", "Pt", "Pt", "Pt"], "cell": [[8.357578, 0.0, 0.0], [0.0, 8.357578, 0.0], [0.0, -0.835758, 21.700238]], "positions": [[0.688165, 4.954645, 16.364339], [2.081107, 0.795527, 17.511787], [0.684868, 3.079331, 18.171487], [2.081107, 5.414699, 18.671251], [0.689225, -0.667874, 19.326356], [2.081107, 1.642038, 20.12771], [0.686868, 4.047081, 20.747211], [2.081107, 6.386683, 21.320499], [0.688754, 1.114196, 0.406487], [2.081107, 3.453246, 0.980019], [0.68708, 5.857005, 1.596546], [2.081107, 8.168386, 2.396866], [0.688186, 2.077134, 3.062575], [2.081107, 4.414772, 3.554043], [0.685542, 6.70144, 4.204859], [2.081107, 2.548128, 5.373498], [2.081107, 7.238994, 15.706111], [0.68897, 1.221782, 15.188687], [2.081107, 3.519919, 14.534877], [0.634658, 5.826988, 13.771127], [2.081107, -0.190797, 13.12497], [0.687512, 2.174339, 12.565986], [2.081107, 4.479587, 11.83914], [0.688833, 6.763248, 11.157568], [2.081107, 0.762434, 10.576574], [0.692852, 3.065694, 9.90972], [2.081107, 5.360209, 9.165919], [0.68688, 7.692265, 8.596134], [2.081107, 1.683269, 7.959771], [0.685242, 4.003591, 7.199956], [2.081107, 6.256638, 6.518403], [0.69121, 0.242337, 6.008774], [3.474049, 4.954645, 16.364339], [4.873215, 0.800178, 17.521647], [3.477346, 3.079331, 18.171487], [4.866251, 5.426101, 18.667842], [3.472989, -0.667874, 19.326356], [4.868729, 1.645159, 20.129506], [3.475346, 4.047081, 20.747211], [4.867252, 6.387754, 21.320507], [3.47346, 1.114196, 0.406487], [4.867126, 3.452368, 0.980423], [3.475134, 5.857005, 1.596546], [4.867214, 8.167927, 2.397433], [3.474028, 2.077134, 3.062575], [4.867703, 4.410012, 3.556855], [3.476672, 6.70144, 4.204859], [4.867854, 2.546392, 5.381315], [4.86414, 7.254536, 15.699202], [3.473244, 1.221782, 15.188687], [4.88085, 3.543102, 14.534315], [3.527556, 5.826988, 13.771127], [4.884828, -0.211889, 13.142689], [3.474702, 2.174339, 12.565986], [4.891443, 4.469674, 11.877682], [3.473381, 6.763248, 11.157568], [4.866602, 0.743765, 10.591333], [3.469362, 3.065694, 9.90972], [4.870565, 5.357751, 9.198486], [3.475334, 7.692265, 8.596134], [4.871369, 1.689829, 7.980008], [3.476972, 4.003591, 7.199956], [4.867829, 6.268406, 6.535256], [3.471004, 0.242337, 6.008774], [6.259896, 5.001603, 16.346602], [7.646577, 0.800178, 17.521647], [6.259896, 3.098515, 18.155915], [7.653541, 5.426101, 18.667842], [6.259896, -0.666269, 19.332471], [7.651063, 1.645159, 20.129506], [6.259896, 4.047063, 20.744699], [7.65254, 6.387754, 21.320507], [6.259896, 1.1147, 0.409387], [7.652666, 3.452368, 0.980423], [6.259896, 5.856325, 1.596648], [7.652578, 8.167927, 2.397433], [6.259896, 2.074349, 3.065882], [7.652089, 4.410012, 3.556855], [6.259896, 6.697813, 4.207315], [7.651938, 2.546392, 5.381315], [7.655652, 7.254536, 15.699202], [6.259896, 1.270795, 15.206033], [7.638942, 3.543102, 14.534315], [6.259896, 5.852091, 13.788861], [7.634964, -0.211889, 13.142689], [6.259896, 2.137502, 12.58625], [7.628349, 4.469674, 11.877682], [6.259896, 6.746018, 11.205277], [7.65319, 0.743765, 10.591333], [6.259896, 3.066048, 9.946542], [7.649227, 5.357751, 9.198486], [6.259896, 7.694821, 8.600666], [7.648423, 1.689829, 7.980008], [6.259896, 4.006611, 7.211955], [7.651963, 6.268406, 6.535256], [6.259896, 0.245178, 6.007168]]}}, {"cell": "Σ9(221) tilt boundary with one Co", "site": "interstitial, with like sites only 2.77 Å apart, 8 neighbours at 2.35–2.59 Å and the next at 3.45, +2.2 µB", "energy_from_the_grain_eV": 0.874, "dft_version": "0.2.0", "k_mesh": [4, 4, 2], "energy_eV": -1208657.0331775316, "stress_GPa": [[1.7451, -0.0, -0.0], [-0.0, 0.4564, 0.1207], [-0.0, 0.1207, -3.531]], "total_site_moment_bohr_magnetons": 5.2, "start_made_by": "relaxation in the learned potential PET-OMat", "start_angstrom": {"symbols": ["Pt", "Pt", "Pt", "Pt", "Pt", "Pt", "Pt", "Pt", "Pt", "Pt", "Pt", "Pt", "Pt", "Pt", "Pt", "Pt", "Pt", "Pt", "Pt", "Pt", "Pt", "Pt", "Pt", "Pt", "Pt", "Pt", "Pt", "Pt", "Pt", "Pt", "Pt", "Pt", "Pt", "Pt", "Pt", "Pt", "Pt", "Pt", "Pt", "Pt", "Pt", "Pt", "Pt", "Pt", "Pt", "Pt", "Pt", "Pt", "Pt", "Pt", "Pt", "Pt", "Pt", "Pt", "Pt", "Pt", "Pt", "Pt", "Pt", "Pt", "Pt", "Pt", "Pt", "Pt", "Pt", "Pt", "Pt", "Pt", "Pt", "Pt", "Pt", "Pt", "Pt", "Pt", "Pt", "Pt", "Pt", "Pt", "Pt", "Pt", "Pt", "Pt", "Pt", "Pt", "Pt", "Pt", "Pt", "Pt", "Pt", "Pt", "Pt", "Pt", "Pt", "Pt", "Pt", "Pt", "Co"], "cell": [[8.357578, 0.0, 0.0], [0.0, 8.357578, 0.0], [0.0, -0.835758, 21.700238]], "positions": [[0.690777, 4.969516, 16.352931], [2.080637, 0.799684, 17.528411], [0.687549, 3.095162, 18.154921], [2.080637, 5.431391, 18.655699], [0.688975, -0.663491, 19.322708], [2.080637, 1.662165, 20.115464], [0.690481, 4.056187, 20.72406], [2.080637, 6.399248, 21.298834], [0.69699, 1.127246, 0.377925], [2.080637, 3.46913, 0.97264], [0.700531, 5.88184, 1.559072], [2.080637, 8.168962, 2.383524], [0.705993, 2.052372, 3.046658], [2.080637, 4.432613, 3.565111], [0.664221, 6.736636, 4.193823], [2.080637, 2.548457, 5.372081], [2.080637, 7.270521, 15.719667], [0.690063, 1.247472, 15.21914], [2.080637, 3.50751, 14.549433], [0.690116, 5.821919, 13.769616], [2.080637, -0.181142, 13.137793], [0.688605, 2.15183, 12.587986], [2.080637, 4.441749, 11.83412], [0.693638, 6.74931, 11.169015], [2.080637, 0.755816, 10.59593], [0.687506, 3.052845, 9.925131], [2.080637, 5.350795, 9.165597], [0.697991, 7.681463, 8.608959], [2.080637, 1.686443, 7.980111], [0.688133, 3.995093, 7.215095], [2.080637, 6.247842, 6.502622], [0.695269, 0.260747, 6.013484], [3.470497, 4.969516, 16.352931], [4.861373, 0.795157, 17.524859], [3.473725, 3.095162, 18.154921], [4.865341, 5.425834, 18.656351], [3.472299, -0.663491, 19.322708], [4.865147, 1.647941, 20.097226], [3.470793, 4.056187, 20.72406], [4.869248, 6.389551, 21.299549], [3.464284, 1.127246, 0.377925], [4.866267, 3.444816, 0.918747], [3.460743, 5.88184, 1.559072], [4.852865, 8.19852, 2.332756], [3.455281, 2.052372, 3.046658], [4.756615, 4.407981, 3.414973], [3.497053, 6.736636, 4.193823], [4.85575, 2.562139, 5.369367], [4.86524, 7.262572, 15.729216], [3.47121, 1.247472, 15.21914], [4.865437, 3.501397, 14.565762], [3.471157, 5.821919, 13.769616], [4.863579, -0.189052, 13.157581], [3.472669, 2.15183, 12.587986], [4.863663, 4.429097, 11.868033], [3.467636, 6.74931, 11.169015], [4.860848, 0.727896, 10.61947], [3.473768, 3.052845, 9.925131], [4.850158, 5.351175, 9.230236], [3.463283, 7.681463, 8.608959], [4.843728, 1.640275, 8.01206], [3.47314, 3.995093, 7.215095], [4.84363, 6.292278, 6.566715], [3.466005, 0.260747, 6.013484], [6.259426, 4.966733, 16.36088], [7.657479, 0.795157, 17.524859], [6.259426, 3.086035, 18.150269], [7.653511, 5.425834, 18.656351], [6.259426, -0.670555, 19.315204], [7.653705, 1.647941, 20.097226], [6.259426, 4.056152, 20.717746], [7.649603, 6.389551, 21.299549], [6.259426, 1.120772, 0.362108], [7.652584, 3.444816, 0.918747], [6.259426, 5.865189, 1.588903], [7.665986, 8.19852, 2.332756], [6.259426, 2.105161, 3.025928], [7.762237, 4.407981, 3.414973], [6.259426, 6.927137, 4.144453], [7.663102, 2.562139, 5.369367], [7.653612, 7.262572, 15.729216], [6.259426, 1.24146, 15.239028], [7.653414, 3.501397, 14.565762], [6.259426, 5.815319, 13.784942], [7.655272, -0.189052, 13.157581], [6.259426, 2.132006, 12.621038], [7.655189, 4.429097, 11.868033], [6.259426, 6.738589, 11.197921], [7.658004, 0.727896, 10.61947], [6.259426, 3.014836, 9.993693], [7.668693, 5.351175, 9.230236], [6.259426, 7.66, 8.647426], [7.675124, 1.640275, 8.01206], [6.259426, 3.89786, 7.453358], [7.675221, 6.292278, 6.566715], [6.259426, 0.282179, 6.083372], [6.259426, 4.701077, 5.24402]]}, "relaxed_by_dft_angstrom": {"symbols": ["Pt", "Pt", "Pt", "Pt", "Pt", "Pt", "Pt", "Pt", "Pt", "Pt", "Pt", "Pt", "Pt", "Pt", "Pt", "Pt", "Pt", "Pt", "Pt", "Pt", "Pt", "Pt", "Pt", "Pt", "Pt", "Pt", "Pt", "Pt", "Pt", "Pt", "Pt", "Pt", "Pt", "Pt", "Pt", "Pt", "Pt", "Pt", "Pt", "Pt", "Pt", "Pt", "Pt", "Pt", "Pt", "Pt", "Pt", "Pt", "Pt", "Pt", "Pt", "Pt", "Pt", "Pt", "Pt", "Pt", "Pt", "Pt", "Pt", "Pt", "Pt", "Pt", "Pt", "Pt", "Pt", "Pt", "Pt", "Pt", "Pt", "Pt", "Pt", "Pt", "Pt", "Pt", "Pt", "Pt", "Pt", "Pt", "Pt", "Pt", "Pt", "Pt", "Pt", "Pt", "Pt", "Pt", "Pt", "Pt", "Pt", "Pt", "Pt", "Pt", "Pt", "Pt", "Pt", "Pt", "Co"], "cell": [[8.357578, 0.0, 0.0], [0.0, 8.357578, 0.0], [0.0, -0.835758, 21.700238]], "positions": [[0.689113, 4.969708, 16.356611], [2.080637, 0.808688, 17.52224], [0.687949, 3.094429, 18.153331], [2.080637, 5.43142, 18.658123], [0.688098, -0.66001, 19.317413], [2.080637, 1.657764, 20.113512], [0.689213, 4.054028, 20.720474], [2.080637, 6.397857, 21.288511], [0.695396, 1.120317, 0.377629], [2.080637, 3.462648, 0.960871], [0.6986, 5.882936, 1.553229], [2.080637, 8.151672, 2.375019], [0.7074, 2.029325, 3.045202], [2.080637, 4.415164, 3.536899], [0.671687, 6.721378, 4.201673], [2.080637, 2.554923, 5.368957], [2.080637, 7.265266, 15.728411], [0.688746, 1.241129, 15.212696], [2.080637, 3.501621, 14.55654], [0.691351, 5.819144, 13.776692], [2.080637, -0.182534, 13.142458], [0.689004, 2.151567, 12.585945], [2.080637, 4.444057, 11.839325], [0.695227, 6.754018, 11.177439], [2.080637, 0.763054, 10.595158], [0.689146, 3.063802, 9.927066], [2.080637, 5.360341, 9.166671], [0.701713, 7.696047, 8.617847], [2.080637, 1.698898, 7.978195], [0.686464, 4.002049, 7.203815], [2.080637, 6.241239, 6.504918], [0.707018, 0.25566, 6.017806], [3.472161, 4.969708, 16.356611], [4.861069, 0.80341, 17.521669], [3.473325, 3.094429, 18.153331], [4.866103, 5.429494, 18.6575], [3.473176, -0.66001, 19.317413], [4.866095, 1.64841, 20.098729], [3.472061, 4.054028, 20.720474], [4.868236, 6.390706, 21.293592], [3.465878, 1.120317, 0.377629], [4.863843, 3.444447, 0.915226], [3.462674, 5.882936, 1.553229], [4.851797, 8.183697, 2.343144], [3.453874, 2.029325, 3.045202], [4.762176, 4.393889, 3.39686], [3.489587, 6.721378, 4.201673], [4.859289, 2.540348, 5.355867], [4.866546, 7.26053, 15.735941], [3.472528, 1.241129, 15.212696], [4.864897, 3.49763, 14.564508], [3.469923, 5.819144, 13.776692], [4.864198, -0.189497, 13.162101], [3.472269, 2.151567, 12.585945], [4.862649, 4.433834, 11.86976], [3.466047, 6.754018, 11.177439], [4.861091, 0.734152, 10.619685], [3.472128, 3.063802, 9.927066], [4.846968, 5.360841, 9.235555], [3.459561, 7.696047, 8.617847], [4.842175, 1.652793, 8.015686], [3.47481, 4.002049, 7.203815], [4.839044, 6.317975, 6.586257], [3.454256, 0.25566, 6.017806], [6.259426, 4.96507, 16.360626], [7.657783, 0.80341, 17.521669], [6.259426, 3.089253, 18.150738], [7.652749, 5.429494, 18.6575], [6.259426, -0.665339, 19.313789], [7.652757, 1.64841, 20.098729], [6.259426, 4.056625, 20.718154], [7.650616, 6.390706, 21.293592], [6.259426, 1.114402, 0.367196], [7.655009, 3.444447, 0.915226], [6.259426, 5.877884, 1.580409], [7.667054, 8.183697, 2.343144], [6.259426, 2.085765, 3.014825], [7.756676, 4.393889, 3.39686], [6.259426, 6.912475, 4.172013], [7.659563, 2.540348, 5.355867], [7.652306, 7.26053, 15.735941], [6.259426, 1.239335, 15.229528], [7.653955, 3.49763, 14.564508], [6.259426, 5.813955, 13.789661], [7.654654, -0.189497, 13.162101], [6.259426, 2.13644, 12.608915], [7.656202, 4.433834, 11.86976], [6.259426, 6.742996, 11.205897], [7.65776, 0.734152, 10.619685], [6.259426, 3.027065, 9.992056], [7.671884, 5.360841, 9.235555], [6.259426, 7.672378, 8.655188], [7.676676, 1.652793, 8.015686], [6.259426, 3.902418, 7.450306], [7.679808, 6.317975, 6.586257], [6.259426, 0.288476, 6.08872], [6.259426, 4.710938, 5.246449]]}}, {"cell": "clean Σ5(100) twist boundary", "k_mesh": [4, 4, 2], "energy_eV": -1253672.4821451278, "stress_GPa": [[2.4129, -0.0, 0.0], [-0.0, 2.4129, -0.0], [0.0, -0.0, -0.9947]], "total_site_moment_bohr_magnetons": 0.0, "start_made_by": "relaxation in the learned potential PET-OMat", "start_angstrom": {"symbols": ["Pt", "Pt", "Pt", "Pt", "Pt", "Pt", "Pt", "Pt", "Pt", "Pt", "Pt", "Pt", "Pt", "Pt", "Pt", "Pt", "Pt", "Pt", "Pt", "Pt", "Pt", "Pt", "Pt", "Pt", "Pt", "Pt", "Pt", "Pt", "Pt", "Pt", "Pt", "Pt", "Pt", "Pt", "Pt", "Pt", "Pt", "Pt", "Pt", "Pt", "Pt", "Pt", "Pt", "Pt", "Pt", "Pt", "Pt", "Pt", "Pt", "Pt", "Pt", "Pt", "Pt", "Pt", "Pt", "Pt", "Pt", "Pt", "Pt", "Pt", "Pt", "Pt", "Pt", "Pt", "Pt", "Pt", "Pt", "Pt", "Pt", "Pt", "Pt", "Pt", "Pt", "Pt", "Pt", "Pt", "Pt", "Pt", "Pt", "Pt", "Pt", "Pt", "Pt", "Pt", "Pt", "Pt", "Pt", "Pt", "Pt", "Pt", "Pt", "Pt", "Pt", "Pt", "Pt", "Pt", "Pt", "Pt", "Pt", "Pt"], "cell": [[8.357578, -2.785859, 0.0], [2.785859, 8.357578, 0.0], [0.0, 0.0, 20.254744]], "positions": [[8.416863, 2.806473, 16.38125], [2.733292, 2.79215, 16.38125], [2.79638, 5.529245, 16.38125], [5.575078, 2.799312, 16.063227], [8.353775, 0.069378, 16.38125], [9.761777, 4.234107, 18.28281], [4.224013, 4.184331, 18.28281], [6.926142, 1.414292, 18.28281], [1.388378, 1.364517, 18.28281], [1.396289, 4.192241, 18.35527], [8.360937, -2.772407, 0.010568], [8.36079, -0.001973, 0.010568], [8.345511, 2.799459, 0.010568], [2.804644, 2.799164, 0.010568], [2.789365, 5.600597, 0.010568], [1.388378, 1.364517, 1.993071], [9.753866, 1.406382, 1.92061], [9.761777, 4.234107, 1.993071], [4.224013, 4.184331, 1.993071], [6.926142, 1.414292, 1.993071], [2.733292, 2.79215, 3.894631], [2.79638, 5.529245, 3.894631], [8.360937, -2.772407, 4.212654], [8.353775, 0.069378, 3.894631], [8.416863, 2.806473, 3.894631], [3.107089, 6.461373, 14.022003], [8.043066, -0.862749, 14.022003], [7.484735, 3.117183, 14.022003], [9.753866, 1.406382, 14.340026], [3.66542, 2.481441, 14.022003], [7.842003, 1.109005, 12.120443], [1.693665, 2.280378, 12.120443], [9.45649, 3.318245, 12.120443], [3.308152, 4.489618, 12.120443], [8.360937, -2.772407, 12.047982], [9.753866, 1.406382, 10.13794], [3.612547, 2.529863, 10.13794], [3.058666, 6.4085, 10.13794], [8.091489, -0.809877, 10.13794], [7.537608, 3.06876, 10.13794], [3.308152, 4.489618, 8.155438], [5.575078, 2.799312, 8.227898], [7.842003, 1.109005, 8.155438], [1.693665, 2.280378, 8.155438], [9.45649, 3.318245, 8.155438], [8.043066, -0.862749, 6.253878], [7.484735, 3.117183, 6.253878], [9.753866, 1.406382, 5.935855], [3.66542, 2.481441, 6.253878], [3.107089, 6.461373, 6.253878], [2.845144, 0.020614, 16.38125], [8.305011, 5.578009, 16.38125], [5.582239, -0.042474, 16.38125], [8.360937, -2.772407, 16.063227], [5.567916, 5.641097, 16.38125], [4.190058, 1.448247, 18.28281], [7.009873, -1.387388, 18.28281], [4.140283, 6.986011, 18.28281], [6.960097, 4.150376, 18.28281], [4.182148, -1.379477, 18.35527], [5.575078, 2.799312, 0.010568], [5.57493, 5.569745, 0.010568], [2.773793, 0.0136, 0.010568], [8.376362, 5.585024, 0.010568], [5.575225, 0.028878, 0.010568], [6.960097, 4.150376, 1.993071], [4.182148, -1.379477, 1.92061], [4.190058, 1.448247, 1.993071], [7.009873, -1.387388, 1.993071], [4.140283, 6.986011, 1.993071], [8.305011, 5.578009, 3.894631], [5.582239, -0.042474, 3.894631], [5.575078, 2.799312, 4.212654], [5.567916, 5.641097, 3.894631], [2.845144, 0.020614, 3.894631], [5.892948, 0.889654, 14.022003], [5.257207, 4.708969, 14.022003], [1.913017, 0.331323, 14.022003], [4.182148, -1.379477, 14.340026], [9.237138, 5.2673, 14.022003], [5.056144, 6.680724, 12.120443], [7.265384, 5.066238, 12.120443], [3.884771, 0.532386, 12.120443], [6.094011, -1.0821, 12.120443], [5.575078, 2.799312, 12.047982], [4.182148, -1.379477, 10.13794], [9.184266, 5.315723, 10.13794], [5.844526, 0.836781, 10.13794], [5.305629, 4.761842, 10.13794], [1.965889, 0.282901, 10.13794], [6.094011, -1.0821, 8.155438], [8.360937, -2.772407, 8.227898], [5.056144, 6.680724, 8.155438], [7.265384, 5.066238, 8.155438], [3.884771, 0.532386, 8.155438], [5.257207, 4.708969, 6.253878], [1.913017, 0.331323, 6.253878], [4.182148, -1.379477, 5.935855], [9.237138, 5.2673, 6.253878], [5.892948, 0.889654, 6.253878]]}, "relaxed_by_dft_angstrom": {"symbols": ["Pt", "Pt", "Pt", "Pt", "Pt", "Pt", "Pt", "Pt", "Pt", "Pt", "Pt", "Pt", "Pt", "Pt", "Pt", "Pt", "Pt", "Pt", "Pt", "Pt", "Pt", "Pt", "Pt", "Pt", "Pt", "Pt", "Pt", "Pt", "Pt", "Pt", "Pt", "Pt", "Pt", "Pt", "Pt", "Pt", "Pt", "Pt", "Pt", "Pt", "Pt", "Pt", "Pt", "Pt", "Pt", "Pt", "Pt", "Pt", "Pt", "Pt", "Pt", "Pt", "Pt", "Pt", "Pt", "Pt", "Pt", "Pt", "Pt", "Pt", "Pt", "Pt", "Pt", "Pt", "Pt", "Pt", "Pt", "Pt", "Pt", "Pt", "Pt", "Pt", "Pt", "Pt", "Pt", "Pt", "Pt", "Pt", "Pt", "Pt", "Pt", "Pt", "Pt", "Pt", "Pt", "Pt", "Pt", "Pt", "Pt", "Pt", "Pt", "Pt", "Pt", "Pt", "Pt", "Pt", "Pt", "Pt", "Pt", "Pt"], "cell": [[8.357578, -2.785859, 0.0], [2.785859, 8.357578, 0.0], [0.0, 0.0, 20.254744]], "positions": [[8.420555, 2.809846, 16.383291], [2.7296, 2.788777, 16.383291], [2.799753, 5.525553, 16.383291], [5.575078, 2.799312, 16.02925], [8.350402, 0.07307, 16.383291], [9.752574, 4.247241, 18.284519], [4.237148, 4.193533, 18.284519], [6.913007, 1.40509, 18.284519], [1.397581, 1.351382, 18.284519], [1.396289, 4.192241, 18.360767], [8.360937, -2.772407, 0.010568], [8.372102, -0.00792, 0.010568], [8.339564, 2.788147, 0.010568], [2.810591, 2.810477, 0.010568], [2.778053, 5.606543, 0.010568], [1.397581, 1.351382, 1.991362], [9.753867, 1.406382, 1.915114], [9.752574, 4.247241, 1.991362], [4.237148, 4.193533, 1.991362], [6.913007, 1.40509, 1.991362], [2.7296, 2.788777, 3.892589], [2.799753, 5.525553, 3.892589], [8.360937, -2.772407, 4.246631], [8.350402, 0.07307, 3.892589], [8.420555, 2.809846, 3.892589], [3.112002, 6.462302, 14.019961], [8.038153, -0.863679, 14.019961], [7.483805, 3.122096, 14.019961], [9.753867, 1.406382, 14.374003], [3.66635, 2.476527, 14.019961], [7.84699, 1.093762, 12.118734], [1.708908, 2.285364, 12.118734], [9.441247, 3.313259, 12.118734], [3.303165, 4.504861, 12.118734], [8.360937, -2.772407, 12.042486], [9.753867, 1.406382, 10.13794], [3.614577, 2.542481, 10.13794], [3.046048, 6.41053, 10.13794], [8.104107, -0.811906, 10.13794], [7.535578, 3.056142, 10.13794], [3.303165, 4.504861, 8.157147], [5.575078, 2.799312, 8.233395], [7.84699, 1.093762, 8.157147], [1.708908, 2.285364, 8.157147], [9.441247, 3.313259, 8.157147], [8.038153, -0.863679, 6.255919], [7.483805, 3.122096, 6.255919], [9.753867, 1.406382, 5.901878], [3.66635, 2.476527, 6.255919], [3.112002, 6.462302, 6.255919], [2.848836, 0.023987, 16.383291], [8.301319, 5.574636, 16.383291], [5.585612, -0.046166, 16.383291], [8.360937, -2.772407, 16.02925], [5.564543, 5.644789, 16.383291], [4.180856, 1.461382, 18.284519], [7.023007, -1.378185, 18.284519], [4.127148, 6.976808, 18.284519], [6.969299, 4.137241, 18.284519], [4.182148, -1.379477, 18.360767], [5.575078, 2.799312, 0.010568], [5.586243, 5.563799, 0.010568], [2.767846, 0.002287, 0.010568], [8.382309, 5.596336, 0.010568], [5.563913, 0.034825, 0.010568], [6.969299, 4.137241, 1.991362], [4.182148, -1.379477, 1.915114], [4.180856, 1.461382, 1.991362], [7.023007, -1.378185, 1.991362], [4.127148, 6.976808, 1.991362], [8.301319, 5.574636, 3.892589], [5.585612, -0.046166, 3.892589], [5.575078, 2.799312, 4.246631], [5.564543, 5.644789, 3.892589], [2.848836, 0.023987, 3.892589], [5.897862, 0.890584, 14.019961], [5.252293, 4.70804, 14.019961], [1.912087, 0.336237, 14.019961], [4.182148, -1.379477, 14.374003], [9.238068, 5.262387, 14.019961], [5.06113, 6.665481, 12.118734], [7.280627, 5.071224, 12.118734], [3.869528, 0.5274, 12.118734], [6.089025, -1.066858, 12.118734], [5.575078, 2.799312, 12.042486], [4.182148, -1.379477, 10.13794], [9.186296, 5.328341, 10.13794], [5.831908, 0.838811, 10.13794], [5.318247, 4.759812, 10.13794], [1.963859, 0.270283, 10.13794], [6.089025, -1.066858, 8.157147], [8.360937, -2.772407, 8.233395], [5.06113, 6.665481, 8.157147], [7.280627, 5.071224, 8.157147], [3.869528, 0.5274, 8.157147], [5.252293, 4.70804, 6.255919], [1.912087, 0.336237, 6.255919], [4.182148, -1.379477, 5.901878], [9.238068, 5.262387, 6.255919], [5.897862, 0.890584, 6.255919]]}}, {"cell": "Σ5(100) twist boundary with one Co", "site": "in place of one Pt, 0.0 Å from site 4, 12 neighbours at 2.72–2.73 Å and the next at 3.96, +2.4 µB", "energy_from_the_grain_eV": -0.084, "dft_version": "0.2.0", "k_mesh": [4, 4, 2], "energy_eV": -1246267.941747053, "stress_GPa": [[2.9196, -0.0, -0.0], [-0.0, 2.9196, -0.0], [-0.0, -0.0, -0.5246]], "total_site_moment_bohr_magnetons": 6.3, "start_made_by": "relaxation in the learned potential PET-OMat", "start_angstrom": {"symbols": ["Pt", "Pt", "Pt", "Pt", "Pt", "Pt", "Pt", "Pt", "Pt", "Pt", "Co", "Pt", "Pt", "Pt", "Pt", "Pt", "Pt", "Pt", "Pt", "Pt", "Pt", "Pt", "Pt", "Pt", "Pt", "Pt", "Pt", "Pt", "Pt", "Pt", "Pt", "Pt", "Pt", "Pt", "Pt", "Pt", "Pt", "Pt", "Pt", "Pt", "Pt", "Pt", "Pt", "Pt", "Pt", "Pt", "Pt", "Pt", "Pt", "Pt", "Pt", "Pt", "Pt", "Pt", "Pt", "Pt", "Pt", "Pt", "Pt", "Pt", "Pt", "Pt", "Pt", "Pt", "Pt", "Pt", "Pt", "Pt", "Pt", "Pt", "Pt", "Pt", "Pt", "Pt", "Pt", "Pt", "Pt", "Pt", "Pt", "Pt", "Pt", "Pt", "Pt", "Pt", "Pt", "Pt", "Pt", "Pt", "Pt", "Pt", "Pt", "Pt", "Pt", "Pt", "Pt", "Pt", "Pt", "Pt", "Pt", "Pt"], "cell": [[8.357578, -2.785859, 0.0], [2.785859, 8.357578, 0.0], [0.0, 0.0, 20.254744]], "positions": [[8.417418, 2.799577, 16.399704], [2.734171, 2.805984, 16.399704], [2.801639, 5.549182, 16.410044], [5.575795, 2.80278, 16.039855], [8.34995, 0.056378, 16.410044], [9.773796, 4.268936, 18.32464], [4.238305, 4.211673, 18.299755], [6.913285, 1.393888, 18.299755], [1.377793, 1.336624, 18.32464], [1.397006, 4.19571, 18.383349], [8.361654, -2.768938, 0.015311], [8.382314, -0.055384, 0.015311], [8.33648, 2.789568, 0.015311], [2.81511, 2.815992, 0.015311], [2.769275, 5.660945, 0.015311], [1.377793, 1.336624, 1.960725], [9.754584, 1.409851, 1.902016], [9.773796, 4.268936, 1.960725], [4.238305, 4.211673, 1.98561], [6.913285, 1.393888, 1.98561], [2.734171, 2.805984, 3.885661], [2.801639, 5.549182, 3.875322], [8.361654, -2.768938, 4.244771], [8.34995, 0.056378, 3.875322], [8.417418, 2.799577, 3.885661], [3.108004, 6.461852, 14.030983], [8.043585, -0.856292, 14.030983], [7.485763, 3.128169, 14.031473], [9.754584, 1.409851, 14.394786], [3.665826, 2.477392, 14.031473], [7.847791, 1.097335, 12.126551], [1.710251, 2.288428, 12.127801], [9.441337, 3.317132, 12.127801], [3.303798, 4.508226, 12.126551], [8.361654, -2.768938, 12.051502], [9.754584, 1.409851, 10.142683], [3.614625, 2.546427, 10.142683], [3.045209, 6.414353, 10.142683], [8.106381, -0.808791, 10.142683], [7.536964, 3.059134, 10.142683], [3.303798, 4.508226, 8.158814], [5.575795, 2.80278, 8.234626], [7.847791, 1.097335, 8.158814], [1.710251, 2.288428, 8.157564], [9.441337, 3.317132, 8.157564], [8.043585, -0.856292, 6.254382], [7.485763, 3.128169, 6.253892], [9.754584, 1.409851, 5.890579], [3.665826, 2.477392, 6.253892], [3.108004, 6.461852, 6.254382], [2.829393, 0.028625, 16.410044], [8.322197, 5.576935, 16.410044], [5.572591, -0.038843, 16.399704], [8.361654, -2.768938, 16.040594], [5.578998, 5.644404, 16.399704], [4.166902, 1.46529, 18.299755], [7.041951, -1.395222, 18.32464], [4.109638, 7.000781, 18.32464], [6.984687, 4.14027, 18.299755], [4.182865, -1.376009, 18.383349], [5.575795, 2.80278, 0.015311], [5.589007, 5.563466, 0.015311], [2.71763, -0.003739, 0.015311], [8.433959, 5.6093, 0.015311], [5.562584, 0.042095, 0.015311], [6.984687, 4.14027, 1.98561], [4.182865, -1.376009, 1.902016], [4.166902, 1.46529, 1.98561], [7.041951, -1.395222, 1.960725], [4.109638, 7.000781, 1.960725], [8.322197, 5.576935, 3.875322], [5.572591, -0.038843, 3.885661], [5.575795, 2.80278, 4.24551], [5.578998, 5.644404, 3.885661], [2.829393, 0.028625, 3.875322], [5.901183, 0.892812, 14.031473], [5.250406, 4.71275, 14.031473], [1.916723, 0.334991, 14.030983], [4.182865, -1.376009, 14.394786], [9.234866, 5.270571, 14.030983], [5.061442, 6.668323, 12.127801], [7.28124, 5.074777, 12.126551], [3.870349, 0.530785, 12.126551], [6.090147, -1.062763, 12.127801], [5.575795, 2.80278, 12.050739], [4.182865, -1.376009, 10.142683], [9.187368, 5.333365, 10.142683], [5.832148, 0.84161, 10.142683], [5.319441, 4.76395, 10.142683], [1.964222, 0.272195, 10.142683], [6.090147, -1.062763, 8.157564], [8.361654, -2.768938, 8.233863], [5.061442, 6.668323, 8.157564], [7.28124, 5.074777, 8.158814], [3.870349, 0.530785, 8.158814], [5.250406, 4.71275, 6.253892], [1.916723, 0.334991, 6.254382], [4.182865, -1.376009, 5.890579], [9.234866, 5.270571, 6.254382], [5.901183, 0.892812, 6.253892]]}, "relaxed_by_dft_angstrom": {"symbols": ["Pt", "Pt", "Pt", "Pt", "Pt", "Pt", "Pt", "Pt", "Pt", "Pt", "Co", "Pt", "Pt", "Pt", "Pt", "Pt", "Pt", "Pt", "Pt", "Pt", "Pt", "Pt", "Pt", "Pt", "Pt", "Pt", "Pt", "Pt", "Pt", "Pt", "Pt", "Pt", "Pt", "Pt", "Pt", "Pt", "Pt", "Pt", "Pt", "Pt", "Pt", "Pt", "Pt", "Pt", "Pt", "Pt", "Pt", "Pt", "Pt", "Pt", "Pt", "Pt", "Pt", "Pt", "Pt", "Pt", "Pt", "Pt", "Pt", "Pt", "Pt", "Pt", "Pt", "Pt", "Pt", "Pt", "Pt", "Pt", "Pt", "Pt", "Pt", "Pt", "Pt", "Pt", "Pt", "Pt", "Pt", "Pt", "Pt", "Pt", "Pt", "Pt", "Pt", "Pt", "Pt", "Pt", "Pt", "Pt", "Pt", "Pt", "Pt", "Pt", "Pt", "Pt", "Pt", "Pt", "Pt", "Pt", "Pt", "Pt"], "cell": [[8.357578, -2.785859, 0.0], [2.785859, 8.357578, 0.0], [0.0, 0.0, 20.254744]], "positions": [[8.402749, 2.794779, 16.397736], [2.74884, 2.810781, 16.397736], [2.798092, 5.551763, 16.410683], [5.575795, 2.80278, 16.034262], [8.353498, 0.053798, 16.410683], [9.772277, 4.269163, 18.321203], [4.231357, 4.208401, 18.300981], [6.920233, 1.397159, 18.300981], [1.379312, 1.336398, 18.321203], [1.397006, 4.19571, 18.384975], [8.361654, -2.768938, 0.015311], [8.392626, -0.053335, 0.015311], [8.334714, 2.804717, 0.015311], [2.816875, 2.800843, 0.015311], [2.758963, 5.658895, 0.015311], [1.379312, 1.336398, 1.964162], [9.754584, 1.409851, 1.90039], [9.772277, 4.269163, 1.964162], [4.231357, 4.208401, 1.984384], [6.920233, 1.397159, 1.984384], [2.74884, 2.810781, 3.887629], [2.798092, 5.551763, 3.874683], [8.361654, -2.768938, 4.243356], [8.353498, 0.053798, 3.874683], [8.402749, 2.794779, 3.887629], [3.102769, 6.459664, 14.030123], [8.04882, -0.854103, 14.030123], [7.488324, 3.129122, 14.026382], [9.754584, 1.409851, 14.396167], [3.663265, 2.476438, 14.026382], [7.849362, 1.0987, 12.125149], [1.708622, 2.286181, 12.127144], [9.442967, 3.319379, 12.127144], [3.302228, 4.50686, 12.125149], [8.361654, -2.768938, 12.049509], [9.754584, 1.409851, 10.142683], [3.614106, 2.546585, 10.142683], [3.045218, 6.413585, 10.142683], [8.106371, -0.808025, 10.142683], [7.537483, 3.058976, 10.142683], [3.302228, 4.50686, 8.160216], [5.575795, 2.80278, 8.235938], [7.849362, 1.0987, 8.160216], [1.708622, 2.286181, 8.158222], [9.442967, 3.319379, 8.158222], [8.04882, -0.854103, 6.255243], [7.488324, 3.129122, 6.258983], [9.754584, 1.409851, 5.889199], [3.663265, 2.476438, 6.258983], [3.102769, 6.459664, 6.255243], [2.826812, 0.025077, 16.410683], [8.324777, 5.580483, 16.410683], [5.567794, -0.024174, 16.397736], [8.361654, -2.768938, 16.042009], [5.583796, 5.629735, 16.397736], [4.170174, 1.458342, 18.300981], [7.042177, -1.393703, 18.321203], [4.109412, 6.999263, 18.321203], [6.981416, 4.147218, 18.300981], [4.182865, -1.376009, 18.384975], [5.575795, 2.80278, 0.015311], [5.573858, 5.5617, 0.015311], [2.71968, -0.014051, 0.015311], [8.43191, 5.619612, 0.015311], [5.577732, 0.043861, 0.015311], [6.981416, 4.147218, 1.984384], [4.182865, -1.376009, 1.90039], [4.170174, 1.458342, 1.984384], [7.042177, -1.393703, 1.964162], [4.109412, 6.999263, 1.964162], [8.324777, 5.580483, 3.874683], [5.567794, -0.024174, 3.887629], [5.575795, 2.80278, 4.251103], [5.583796, 5.629735, 3.887629], [2.826812, 0.025077, 3.874683], [5.902137, 0.890251, 14.026382], [5.249453, 4.71531, 14.026382], [1.918911, 0.329755, 14.030123], [4.182865, -1.376009, 14.396167], [9.232678, 5.275806, 14.030123], [5.059196, 6.669953, 12.127144], [7.279875, 5.076347, 12.125149], [3.871715, 0.529213, 12.125149], [6.092394, -1.064392, 12.127144], [5.575795, 2.80278, 12.049428], [4.182865, -1.376009, 10.142683], [9.1866, 5.333357, 10.142683], [5.83199, 0.841092, 10.142683], [5.319599, 4.764469, 10.142683], [1.96499, 0.272204, 10.142683], [6.092394, -1.064392, 8.158222], [8.361654, -2.768938, 8.235856], [5.059196, 6.669953, 8.158222], [7.279875, 5.076347, 8.160216], [3.871715, 0.529213, 8.160216], [5.249453, 4.71531, 6.258983], [1.918911, 0.329755, 6.255243], [4.182865, -1.376009, 5.889199], [9.232678, 5.275806, 6.255243], [5.902137, 0.890251, 6.258983]]}}, {"cell": "Σ5(100) twist boundary with one Co", "site": "in place of one Pt, 0.1 Å from site 3, with like sites only 2.73 Å apart, 12 neighbours at 2.68–2.94 Å and the next at 3.88, +2.4 µB", "energy_from_the_grain_eV": -0.001, "dft_version": "0.2.0", "k_mesh": [4, 4, 2], "energy_eV": -1246267.8577704935, "stress_GPa": [[2.9306, -0.0024, -0.1009], [-0.0024, 2.8985, 0.0165], [-0.1009, 0.0165, -0.4513]], "total_site_moment_bohr_magnetons": 5.79, "start_made_by": "relaxation in the learned potential PET-OMat", "start_angstrom": {"symbols": ["Pt", "Pt", "Pt", "Pt", "Pt", "Pt", "Pt", "Pt", "Pt", "Pt", "Pt", "Pt", "Pt", "Pt", "Pt", "Pt", "Pt", "Pt", "Pt", "Pt", "Pt", "Pt", "Pt", "Pt", "Pt", "Pt", "Pt", "Pt", "Pt", "Pt", "Pt", "Pt", "Pt", "Pt", "Pt", "Pt", "Pt", "Pt", "Pt", "Pt", "Pt", "Pt", "Pt", "Pt", "Pt", "Pt", "Pt", "Pt", "Pt", "Pt", "Pt", "Pt", "Pt", "Pt", "Pt", "Pt", "Pt", "Pt", "Pt", "Pt", "Pt", "Pt", "Pt", "Pt", "Pt", "Pt", "Pt", "Pt", "Co", "Pt", "Pt", "Pt", "Pt", "Pt", "Pt", "Pt", "Pt", "Pt", "Pt", "Pt", "Pt", "Pt", "Pt", "Pt", "Pt", "Pt", "Pt", "Pt", "Pt", "Pt", "Pt", "Pt", "Pt", "Pt", "Pt", "Pt", "Pt", "Pt", "Pt", "Pt"], "cell": [[8.357578, -2.785859, 0.0], [2.785859, 8.357578, 0.0], [0.0, 0.0, 20.254744]], "positions": [[8.413229, 2.812801, 16.399754], [2.72122, 2.798806, 16.392347], [2.795253, 5.538737, 16.393228], [5.566259, 2.798707, 16.038708], [8.344267, 0.080065, 16.3946], [9.746064, 4.258869, 18.30625], [4.227251, 4.195561, 18.299823], [6.907095, 1.398132, 18.309989], [1.381759, 1.359047, 18.308946], [1.391921, 4.203847, 18.377343], [8.327211, -2.745344, 0.047374], [8.340641, -0.023762, 0.053829], [8.33394, 2.79609, 0.031431], [2.783998, 2.810904, 0.031046], [2.768952, 5.624356, 0.028578], [1.31608, 1.34406, 2.004757], [9.747301, 1.412981, 1.921746], [9.74826, 4.308232, 2.004214], [4.230193, 4.195428, 1.999392], [6.91181, 1.374712, 1.987114], [2.69387, 2.787832, 3.889507], [2.794024, 5.538213, 3.888078], [8.34132, -2.7528, 4.223875], [8.306834, 0.03772, 3.853886], [8.421245, 2.800471, 3.880703], [3.120795, 6.465994, 14.027538], [8.046386, -0.860747, 14.027731], [7.489861, 3.126347, 14.028457], [9.75528, 1.412959, 14.385073], [3.671587, 2.480587, 14.028898], [7.855415, 1.096526, 12.123458], [1.718495, 2.28763, 12.12415], [9.450422, 3.315592, 12.124233], [3.312647, 4.507948, 12.122873], [8.368865, -2.770193, 12.047343], [9.765094, 1.408178, 10.140034], [3.626593, 2.544028, 10.139351], [3.056052, 6.413949, 10.139628], [8.114712, -0.809233, 10.139663], [7.546578, 3.057485, 10.137592], [3.319125, 4.504599, 8.15923], [5.586053, 2.796912, 8.226744], [7.859577, 1.095379, 8.154657], [1.723869, 2.286159, 8.154984], [9.453381, 3.316304, 8.154745], [8.060181, -0.851784, 6.248266], [7.494206, 3.124588, 6.249162], [9.765832, 1.416488, 5.904033], [3.676255, 2.480108, 6.241551], [3.121026, 6.464973, 6.25612], [2.83954, 0.028301, 16.402058], [8.298393, 5.57679, 16.393154], [5.575668, -0.0381, 16.394681], [8.361186, -2.767897, 16.040517], [5.560071, 5.646214, 16.39293], [4.166669, 1.463158, 18.304011], [7.014423, -1.373324, 18.293085], [4.126455, 6.9801, 18.304059], [6.959002, 4.133731, 18.297097], [4.183903, -1.375699, 18.381248], [5.56407, 2.791478, 0.026968], [5.592161, 5.565336, 0.02467], [2.755135, 0.008523, 0.038035], [8.390893, 5.617051, 0.04418], [5.576181, 0.016461, 0.050741], [6.966891, 4.141005, 2.001138], [4.209929, -1.373332, 1.921707], [4.16592, 1.470274, 1.999533], [6.986803, -1.373278, 1.986535], [4.123397, 6.975465, 1.992973], [8.330042, 5.601554, 3.870287], [5.590905, -0.055919, 3.85716], [5.57833, 2.792573, 4.23696], [5.571352, 5.653563, 3.888446], [2.836394, 0.029186, 3.876916], [5.904467, 0.891553, 14.027437], [5.26151, 4.71129, 14.025417], [1.921708, 0.339105, 14.02767], [4.184919, -1.376757, 14.384177], [9.243663, 5.26709, 14.028], [5.070691, 6.668948, 12.121503], [7.289924, 5.073002, 12.120459], [3.879054, 0.530884, 12.122016], [6.097435, -1.064017, 12.122958], [5.583755, 2.801311, 12.046577], [4.193631, -1.375988, 10.136087], [9.196059, 5.3314, 10.137926], [5.843333, 0.840554, 10.137871], [5.330465, 4.76217, 10.137322], [1.975034, 0.272921, 10.138351], [6.101141, -1.062059, 8.149206], [8.370036, -2.766723, 8.231612], [5.073123, 6.67019, 8.154999], [7.292564, 5.07396, 8.15235], [3.884194, 0.530675, 8.149304], [5.264418, 4.711786, 6.251905], [1.919526, 0.334275, 6.250218], [4.197772, -1.373017, 5.885071], [9.247767, 5.267957, 6.248316], [5.912286, 0.888543, 6.236648]]}, "relaxed_by_dft_angstrom": {"symbols": ["Pt", "Pt", "Pt", "Pt", "Pt", "Pt", "Pt", "Pt", "Pt", "Pt", "Pt", "Pt", "Pt", "Pt", "Pt", "Pt", "Pt", "Pt", "Pt", "Pt", "Pt", "Pt", "Pt", "Pt", "Pt", "Pt", "Pt", "Pt", "Pt", "Pt", "Pt", "Pt", "Pt", "Pt", "Pt", "Pt", "Pt", "Pt", "Pt", "Pt", "Pt", "Pt", "Pt", "Pt", "Pt", "Pt", "Pt", "Pt", "Pt", "Pt", "Pt", "Pt", "Pt", "Pt", "Pt", "Pt", "Pt", "Pt", "Pt", "Pt", "Pt", "Pt", "Pt", "Pt", "Pt", "Pt", "Pt", "Pt", "Co", "Pt", "Pt", "Pt", "Pt", "Pt", "Pt", "Pt", "Pt", "Pt", "Pt", "Pt", "Pt", "Pt", "Pt", "Pt", "Pt", "Pt", "Pt", "Pt", "Pt", "Pt", "Pt", "Pt", "Pt", "Pt", "Pt", "Pt", "Pt", "Pt", "Pt", "Pt"], "cell": [[8.357578, -2.785859, 0.0], [2.785859, 8.357578, 0.0], [0.0, 0.0, 20.254744]], "positions": [[8.409789, 2.814818, 16.39602], [2.71779, 2.796696, 16.388069], [2.790036, 5.541728, 16.387816], [5.565994, 2.799294, 16.036952], [8.340903, 0.079833, 16.394966], [9.744217, 4.258121, 18.30582], [4.225542, 4.193621, 18.293779], [6.913167, 1.395756, 18.31104], [1.373575, 1.363558, 18.31116], [1.401368, 4.212624, 18.368128], [8.319353, -2.746547, 0.051413], [8.339738, -0.023188, 0.048309], [8.336619, 2.793316, 0.030707], [2.785692, 2.809162, 0.027275], [2.768497, 5.624093, 0.026668], [1.309401, 1.349468, 2.011311], [9.751219, 1.396699, 1.923278], [9.744268, 4.291654, 2.00918], [4.22827, 4.192892, 1.997156], [6.923984, 1.369152, 1.984689], [2.704319, 2.784514, 3.892616], [2.796144, 5.533823, 3.887574], [8.340257, -2.756487, 4.226344], [8.315827, 0.049513, 3.870556], [8.417211, 2.796074, 3.874132], [3.120282, 6.468301, 14.027445], [8.04786, -0.857931, 14.026957], [7.488761, 3.121939, 14.025613], [9.752749, 1.414372, 14.380775], [3.669745, 2.481773, 14.026364], [7.854452, 1.096189, 12.12227], [1.717276, 2.286102, 12.124046], [9.451693, 3.315528, 12.125549], [3.314301, 4.506357, 12.124077], [8.366954, -2.770446, 12.048509], [9.768685, 1.407715, 10.141961], [3.62822, 2.540416, 10.138946], [3.05682, 6.41383, 10.142449], [8.11467, -0.809109, 10.140749], [7.547736, 3.056845, 10.138128], [3.32321, 4.503608, 8.162466], [5.589735, 2.796237, 8.226125], [7.865638, 1.099718, 8.15741], [1.725811, 2.283546, 8.15721], [9.458234, 3.320135, 8.156687], [8.072248, -0.852459, 6.25348], [7.503132, 3.125186, 6.247478], [9.783664, 1.424098, 5.920271], [3.684235, 2.478244, 6.245206], [3.118577, 6.46463, 6.253894], [2.83169, 0.027639, 16.403724], [8.296562, 5.57908, 16.392768], [5.571638, -0.034072, 16.398123], [8.358529, -2.763502, 16.042034], [5.557303, 5.645569, 16.387633], [4.164658, 1.467319, 18.297757], [7.006759, -1.378808, 18.293931], [4.128001, 6.977914, 18.299115], [6.951021, 4.13293, 18.289606], [4.181616, -1.370884, 18.379436], [5.567908, 2.790658, 0.025466], [5.588071, 5.566445, 0.020267], [2.749968, 0.01445, 0.037132], [8.381171, 5.612866, 0.043587], [5.579871, 0.015208, 0.048954], [6.965464, 4.154735, 1.997636], [4.198839, -1.365239, 1.92017], [4.179089, 1.471373, 1.997316], [6.977162, -1.388725, 2.012839], [4.117416, 6.976602, 1.990973], [8.325234, 5.603329, 3.876543], [5.572826, -0.042069, 3.859722], [5.587303, 2.793357, 4.231534], [5.56886, 5.647186, 3.887284], [2.827351, 0.027437, 3.869221], [5.902198, 0.888594, 14.029062], [5.26463, 4.712246, 14.021817], [1.921982, 0.338633, 14.028345], [4.184993, -1.375744, 14.38279], [9.239201, 5.269335, 14.027705], [5.070359, 6.671559, 12.12163], [7.287546, 5.071428, 12.117281], [3.881131, 0.530142, 12.122361], [6.097184, -1.066546, 12.123162], [5.584027, 2.799323, 12.045993], [4.19371, -1.375045, 10.135476], [9.194973, 5.330779, 10.137683], [5.845279, 0.83855, 10.136538], [5.3292, 4.761662, 10.136979], [1.975067, 0.272889, 10.139203], [6.105252, -1.063937, 8.148648], [8.372274, -2.767901, 8.23335], [5.072293, 6.673095, 8.154407], [7.289792, 5.073207, 8.154062], [3.888686, 0.528673, 8.147389], [5.269996, 4.712261, 6.253708], [1.922465, 0.333174, 6.247979], [4.194581, -1.36691, 5.887772], [9.244871, 5.273993, 6.251481], [5.926609, 0.887434, 6.237905]]}}, {"cell": "Σ5(100) twist boundary with one Co", "site": "in place of one Pt, 0.1 Å from site 1, with like sites only 2.56 Å apart, 10 neighbours at 2.47–2.82 Å and the next at 3.57, +2.4 µB", "energy_from_the_grain_eV": 0.313, "dft_version": "0.2.0", "k_mesh": [4, 4, 2], "energy_eV": -1246267.5428788005, "stress_GPa": [[2.874, -0.0457, 0.1147], [-0.0457, 2.883, -0.0671], [0.1147, -0.0671, -0.3984]], "total_site_moment_bohr_magnetons": 5.69, "start_made_by": "relaxation in the learned potential PET-OMat", "start_angstrom": {"symbols": ["Pt", "Pt", "Pt", "Pt", "Pt", "Pt", "Pt", "Pt", "Pt", "Pt", "Pt", "Pt", "Pt", "Pt", "Pt", "Pt", "Pt", "Pt", "Pt", "Pt", "Pt", "Pt", "Pt", "Pt", "Pt", "Pt", "Pt", "Pt", "Pt", "Pt", "Pt", "Pt", "Pt", "Pt", "Pt", "Pt", "Pt", "Pt", "Pt", "Pt", "Pt", "Pt", "Pt", "Pt", "Pt", "Pt", "Pt", "Pt", "Pt", "Pt", "Pt", "Pt", "Pt", "Pt", "Pt", "Pt", "Pt", "Pt", "Pt", "Pt", "Pt", "Pt", "Pt", "Pt", "Pt", "Pt", "Pt", "Pt", "Pt", "Pt", "Pt", "Pt", "Pt", "Pt", "Pt", "Pt", "Pt", "Pt", "Pt", "Pt", "Pt", "Pt", "Pt", "Pt", "Pt", "Pt", "Pt", "Pt", "Pt", "Pt", "Pt", "Pt", "Pt", "Pt", "Pt", "Pt", "Pt", "Pt", "Co", "Pt"], "cell": [[8.357578, -2.785859, 0.0], [2.785859, 8.357578, 0.0], [0.0, 0.0, 20.254744]], "positions": [[8.430306, 2.804734, 16.38393], [2.744823, 2.78783, 16.392465], [2.812671, 5.52391, 16.386437], [5.582057, 2.799764, 16.032533], [8.369577, 0.065209, 16.392007], [9.769747, 4.241217, 18.292049], [4.257029, 4.188553, 18.295411], [6.932123, 1.3979, 18.294002], [1.416071, 1.345232, 18.297933], [1.413629, 4.19086, 18.371377], [8.37637, -2.780642, 0.02762], [8.389278, -0.014106, 0.023924], [8.361562, 2.784683, 0.029252], [2.835311, 2.804698, 0.020241], [2.803577, 5.602466, 0.024558], [1.415986, 1.343438, 1.996052], [9.779974, 1.402638, 1.92263], [9.776775, 4.244392, 2.025531], [4.272105, 4.182829, 2.003463], [6.931104, 1.390769, 2.008271], [2.746164, 2.775583, 3.893031], [2.844396, 5.50858, 3.912235], [8.343937, -2.77665, 4.278136], [8.381453, 0.064631, 3.902615], [8.452383, 2.789969, 3.9024], [3.098768, 6.47257, 14.020418], [8.027894, -0.851105, 14.020846], [7.476326, 3.133589, 14.022855], [9.747991, 1.411411, 14.374694], [3.657619, 2.486952, 14.018718], [7.832336, 1.10961, 12.109746], [1.693398, 2.290659, 12.115932], [9.421291, 3.32778, 12.11094], [3.27546, 4.518386, 12.117279], [8.348515, -2.760762, 12.038105], [9.726748, 1.423969, 10.122207], [3.595867, 2.561037, 10.130924], [3.014119, 6.430105, 10.123469], [8.083384, -0.798687, 10.120259], [7.518704, 3.080366, 10.117654], [3.260437, 4.537334, 8.142637], [5.560905, 2.825961, 8.224729], [7.832303, 1.112133, 8.125701], [1.67926, 2.294665, 8.149622], [9.400775, 3.377163, 8.104153], [7.976572, -0.897208, 6.237548], [7.465484, 3.180627, 6.233883], [9.741689, 1.44149, 5.910074], [3.645389, 2.485549, 6.267458], [3.035144, 6.532615, 6.253786], [2.859812, 0.021903, 16.385719], [8.313682, 5.572829, 16.38983], [5.602964, -0.04721, 16.383263], [8.36692, -2.773288, 16.032371], [5.577545, 5.640422, 16.388321], [4.200759, 1.453502, 18.291591], [7.038754, -1.383146, 18.294382], [4.143429, 6.971075, 18.293202], [6.989017, 4.129278, 18.293434], [4.197244, -1.385069, 18.36775], [5.600229, 2.788463, 0.024158], [5.614374, 5.554558, 0.026936], [2.786551, -0.007446, 0.02114], [8.403713, 5.586454, 0.022788], [5.582308, 0.021809, 0.025555], [7.013485, 4.135725, 2.022408], [4.216368, -1.397824, 1.940986], [4.205135, 1.442167, 2.006192], [7.034505, -1.402062, 2.020109], [4.153381, 6.968635, 2.008901], [8.378755, 5.519243, 4.042623], [5.611638, -0.092473, 3.914225], [5.588531, 2.787531, 4.252687], [5.621777, 5.63759, 3.896221], [2.862004, 0.012202, 3.90567], [5.886997, 0.902133, 14.015979], [5.239502, 4.720699, 14.020076], [1.907163, 0.345654, 14.023464], [4.178828, -1.371917, 14.375881], [9.230155, 5.274959, 14.016542], [5.045298, 6.679179, 12.114427], [7.264902, 5.086983, 12.115949], [3.864189, 0.541186, 12.114459], [6.080712, -1.052114, 12.110468], [5.560796, 2.823894, 12.03969], [4.16897, -1.368267, 10.127983], [9.165508, 5.34329, 10.130001], [5.823473, 0.859019, 10.126183], [5.286124, 4.779535, 10.133574], [1.94894, 0.281786, 10.134542], [6.069125, -1.082715, 8.124947], [8.320625, -2.75498, 8.209722], [5.03194, 6.679404, 8.149767], [7.266777, 5.095271, 8.124282], [3.856393, 0.5378, 8.160911], [5.206803, 4.720844, 6.248265], [1.896159, 0.350009, 6.256958], [4.194176, -1.407422, 5.922584], [9.198125, 5.314217, 6.367328], [5.871128, 0.898684, 6.258349]]}, "relaxed_by_dft_angstrom": {"symbols": ["Pt", "Pt", "Pt", "Pt", "Pt", "Pt", "Pt", "Pt", "Pt", "Pt", "Pt", "Pt", "Pt", "Pt", "Pt", "Pt", "Pt", "Pt", "Pt", "Pt", "Pt", "Pt", "Pt", "Pt", "Pt", "Pt", "Pt", "Pt", "Pt", "Pt", "Pt", "Pt", "Pt", "Pt", "Pt", "Pt", "Pt", "Pt", "Pt", "Pt", "Pt", "Pt", "Pt", "Pt", "Pt", "Pt", "Pt", "Pt", "Pt", "Pt", "Pt", "Pt", "Pt", "Pt", "Pt", "Pt", "Pt", "Pt", "Pt", "Pt", "Pt", "Pt", "Pt", "Pt", "Pt", "Pt", "Pt", "Pt", "Pt", "Pt", "Pt", "Pt", "Pt", "Pt", "Pt", "Pt", "Pt", "Pt", "Pt", "Pt", "Pt", "Pt", "Pt", "Pt", "Pt", "Pt", "Pt", "Pt", "Pt", "Pt", "Pt", "Pt", "Pt", "Pt", "Pt", "Pt", "Pt", "Pt", "Co", "Pt"], "cell": [[8.357578, -2.785859, 0.0], [2.785859, 8.357578, 0.0], [0.0, 0.0, 20.254744]], "positions": [[8.423671, 2.80857, 16.386853], [2.738179, 2.790229, 16.390201], [2.805621, 5.527421, 16.389611], [5.581132, 2.803515, 16.031478], [8.360198, 0.068979, 16.390723], [9.763397, 4.24517, 18.291474], [4.250046, 4.191088, 18.293333], [6.926644, 1.402977, 18.294356], [1.405887, 1.353033, 18.295753], [1.409444, 4.196128, 18.369986], [8.369176, -2.774714, 0.025233], [8.383531, -0.008235, 0.021084], [8.353995, 2.789943, 0.026386], [2.828798, 2.810791, 0.018082], [2.797245, 5.607237, 0.022805], [1.407436, 1.35282, 1.997917], [9.772326, 1.405137, 1.923259], [9.768357, 4.244471, 2.018871], [4.258255, 4.186364, 2.006125], [6.925155, 1.396293, 2.006187], [2.733456, 2.784378, 3.902509], [2.828077, 5.521878, 3.906727], [8.326278, -2.771374, 4.270656], [8.368473, 0.067092, 3.907692], [8.431477, 2.79251, 3.899903], [3.099096, 6.469298, 14.024718], [8.038921, -0.854391, 14.01975], [7.483815, 3.131448, 14.021516], [9.751527, 1.408961, 14.373978], [3.66282, 2.48359, 14.022979], [7.83949, 1.109647, 12.110361], [1.699552, 2.286083, 12.120773], [9.42902, 3.329527, 12.110215], [3.277296, 4.514637, 12.124781], [8.357676, -2.763802, 12.037665], [9.735831, 1.420149, 10.126274], [3.602527, 2.560333, 10.138884], [3.021449, 6.425532, 10.12647], [8.092652, -0.801381, 10.122565], [7.53218, 3.082792, 10.112074], [3.27235, 4.529304, 8.142457], [5.567493, 2.819453, 8.233123], [7.838971, 1.109135, 8.13176], [1.689376, 2.293369, 8.154471], [9.421297, 3.375359, 8.08686], [7.98826, -0.893754, 6.245686], [7.459125, 3.145384, 6.241698], [9.755816, 1.452695, 5.909945], [3.653953, 2.483319, 6.26878], [3.073806, 6.523582, 6.252394], [2.849714, 0.022617, 16.391101], [8.309171, 5.575338, 16.389554], [5.593685, -0.040993, 16.38552], [8.363049, -2.770725, 16.033973], [5.57224, 5.640602, 16.388295], [4.194112, 1.457119, 18.290108], [7.02951, -1.380306, 18.292556], [4.138406, 6.976281, 18.294637], [6.980125, 4.135816, 18.293875], [4.191458, -1.380318, 18.368737], [5.59011, 2.791816, 0.023078], [5.605699, 5.559119, 0.023905], [2.778598, 0.002264, 0.018899], [8.395691, 5.590311, 0.023459], [5.576389, 0.027639, 0.024784], [6.995367, 4.139875, 2.017337], [4.202155, -1.387923, 1.934297], [4.194492, 1.449683, 2.009721], [7.028773, -1.394353, 2.013738], [4.148013, 6.974895, 2.005388], [8.369141, 5.529645, 4.008275], [5.595471, -0.083246, 3.90762], [5.578009, 2.777905, 4.252866], [5.607795, 5.634805, 3.895575], [2.847743, 0.012043, 3.906337], [5.894859, 0.896868, 14.01496], [5.245954, 4.718377, 14.020175], [1.915051, 0.336864, 14.02388], [4.184724, -1.374829, 14.379286], [9.234464, 5.276731, 14.01899], [5.051091, 6.675028, 12.119017], [7.271064, 5.083679, 12.117217], [3.875049, 0.534622, 12.12107], [6.090809, -1.061214, 12.111338], [5.568711, 2.824313, 12.042369], [4.180762, -1.378409, 10.128946], [9.173936, 5.336676, 10.12345], [5.833495, 0.85832, 10.138269], [5.289763, 4.77582, 10.141284], [1.966562, 0.278392, 10.144303], [6.078369, -1.090915, 8.132545], [8.334862, -2.758957, 8.214191], [5.04028, 6.676002, 8.156798], [7.277639, 5.090416, 8.111253], [3.867021, 0.537009, 8.17211], [5.233282, 4.706793, 6.25193], [1.900675, 0.354816, 6.263356], [4.184612, -1.414374, 5.926022], [9.227425, 5.301918, 6.314522], [5.864545, 0.870869, 6.266234]]}}], "run_times": ["r²SCAN equation of state in the DFT code (1 atoms): 10 s on 16 vCPUs (Intel Xeon).", "vibrations with the learned potential PET-OMat (108 atoms): 93 s on 16 vCPUs (AMD EPYC).", "search for sites, and vibrations, with the learned potential PET-OMat, 4 runs (88 to 108 atoms): 76 to 254 s each on 16 vCPUs (AMD EPYC, Intel Xeon).", "r²SCAN relaxation, 4 runs (88 to 108 atoms): 51 to 147 s each on 16 vCPUs (AMD EPYC).", "r²SCAN relaxation, 12 runs (88 to 108 atoms): 308 to 1,532 s each on 60 vCPUs (AMD EPYC).", "search for the boundary's structure with the learned potential PET-OMat, 3 runs (88 to 100 atoms): 73 to 100 s each on 16 vCPUs (AMD EPYC)."]}